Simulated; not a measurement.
{"material": "Sc in Ti at 450 K", "family": "solutes at the grain boundaries of liners, plugs and other chip metals", "design": {"metal": "Ti", "solute": "Sc", "kelvin": 450}, "subject": "A solute's segregation to high-angle grain boundaries of a metal", "method": "The DFT code: r²SCAN with PAW at 420 eV and Gaussian smearing of 0.2 eV, extrapolated to none, with spin where the host is Co, and a starting spin on solutes that may keep one. One solute lies in a crystal of 96 to 128 atoms, or at one of three high-angle boundaries in a periodic bicrystal of 80 to 112. The learned potential PET-OMat (or PET-MAD, for Ti, and for O and F in Co, Mo and W) picks up to four sites at each, and DFT relaxes them. The boundaries' widths, the harmonic vibrations and the thermal expansion come from such a potential. White and Coghlan's isotherm combines the sites. Each energy is corrected, from DFT's stress, for the strain that the cell would release if the grain could swell or the boundary widen. The boundary's stiffness is the potential's.", "check_against_measurements": {"summary": "No usable free energy of one solute was found measured in any of these metals, so the checks are on others. On fourteen pairs in Cu, Ni, Al, Pt and Nb, the change between two solutes was 0.28 eV off, against 0.46 for predicting no change, and on ten in Fe it was 0.55 against 0.35, mostly since P and S were 1.1 and 0.7 eV too strong, with nearly every large change in the right direction. The measured values were about 0.6 of ours, so the error grows with the strength. Four pairs in hcp metals were checked, which is too few for a verdict. Ca and Y in Mg (−0.37 and −0.25 eV) were near the −0.32 and −0.27 that we derived from single boundaries' profiles (Mouhib 2024, whose own value from the peak is about −0.16, and Robson 2016). Co and Cr in Zr were too strong by 1.2 and 0.5 eV, against tracer diffusion's −0.07 and 0 (Corvalán Moya 2007), and the cause is unchecked. In an as-grown Ru film, which needn't be at equilibrium, one impurity that segregates in our calculation wasn't enriched at the boundaries (Wang and co-workers). Nothing checks the deepest site or the added volume, and the clean boundaries' energies, which the reports print, failed a check against hot metals, by threefold in W and Mo.", "properties": {"free energy of segregation to the boundaries": {"bar": "unchecked", "least_change_taken_as_resolved": "0.7 eV"}}, "failed": {"a clean boundary's energy": "an error in a change of 0.60 in the logarithm, against a bar of 0.30 and 0.50 for predicting no change"}}, "limits": "Three ordered boundaries stand for a polycrystal's. The sites fill independently, so solutes neither attract nor repel one another, beyond their own images 5 to 10 Å away. Whether the solute would dissolve or precipitate isn't tested. A site is set aside if the boundary rebuilds around it and stays so without the solute. In the small cell one grain can slide about 1 Å towards a solute. Such sites are kept, and their number is rough. A solute with no preference comes out near −0.05 eV, since the sites that are counted can make several monolayers. The boundaries in Ti, hcp Co and Au include twins or other boundaries of low energy, since some that are more general rebuild in the potential. r²SCAN in the DFT code gives hcp Co a fault of −75 mJ/m², against a measured 27 (Korner 1983), and magnetises Pd, which is held nonmagnetic here. The causes are unchecked. A solute with spin starts from one state in each cell, and no lower one is sought. In test cells of non-magnetic metals, of which only Cu's had a grain boundary, other starts lowered none by more than 0.13 eV, except Co in Au (0.7 eV). At the twist boundaries of Ti and hcp Co, the k-mesh lacks some of the cell's symmetry along its long axis, which the DFT code may warn of. The effect wasn't measured.", "values": [{"property": "volume that one dissolved atom adds", "value": 5.58, "unit": "Å³"}, {"property": "free energy of segregation to the boundaries", "value": -0.098, "unit": "eV"}, {"property": "segregation energy at the deepest site that was calculated", "value": -0.164, "unit": "eV"}], "free_energy_of_segregation_eV_by_kelvin": {"400": -0.093, "500": -0.102, "600": -0.112, "700": -0.122, "800": -0.132, "900": -0.143}, "report": "Ti is hcp here, with a = 2.935 Å, c = 4.637 Å and a bulk modulus of 118 GPa.\nIn the grain, Sc (in place of one Ti, 12 neighbours at 2.93–2.98 Å and the next at 4.10) changes the volume by +5.58 Å³, or +32% of one Ti atom's. The learned potential PET-MAD relaxed that cell, and r²SCAN relaxed it further.\nThe energy to move one Sc from the grain to each site, without vibrations, so that a negative one attracts it. The learned potential PET-MAD picked and first relaxed these sites, and r²SCAN in the DFT code relaxed them further wherever its forces asked for that. A site's number names a place in that clean boundary, and is the same for every solute in this metal. Its count can take in other sites that are nearly alike.\n  Σ13(31-40) tilt, clean 0.84 J/m² at 0 K:\n    -0.03 eV, counted as 6.1 sites/nm² (in place of one Ti, 0.1 Å from site 14, 12 neighbours at 2.70–3.16 Å and the next at 3.88)\n    -0.00 eV, counted as 4.1 sites/nm² (in place of one Ti, 0.1 Å from site 12, 12 neighbours at 2.75–3.24 Å and the next at 3.77)\n    +0.00 eV, counted as 2.0 sites/nm² (in place of one Ti, 0.1 Å from site 17, 12 neighbours at 2.74–3.13 Å and the next at 3.93)\n  (10-11) twin, clean 0.12 J/m² at 0 K:\n    -0.16 eV, counted as 6.4 sites/nm² (in place of one Ti, 0.0 Å from site 1, with like sites only 2.94 Å apart, 13 neighbours at 2.84–3.15 Å and the next at 4.05)\n    -0.01 eV, counted as 19.3 sites/nm² (in place of one Ti, 0.0 Å from site 4, with like sites only 2.94 Å apart, 12 neighbours at 2.79–3.14 Å and the next at 4.00)\n    -0.01 eV, counted as 12.9 sites/nm² (in place of one Ti, 0.0 Å from site 8, with like sites only 2.88 Å apart, 12 neighbours at 2.87–3.02 Å and the next at 4.06)\n  Σ7(0001) twist, clean 0.39 J/m² at 0 K:\n    -0.10 eV, counted as 3.8 sites/nm² (in place of one Ti, with the grains slid, 10 neighbours at 2.67–3.04 Å and the next at 3.85)\n    -0.04 eV, counted as 3.8 sites/nm² (in place of one Ti, 0.0 Å from site 7, with like sites only 2.86 Å apart, 12 neighbours at 2.94–2.98 Å and the next at 4.04)\n    +0.03 eV, counted as 15.3 sites/nm² (in place of one Ti, 0.4 Å from site 2, with like sites only 2.93 Å apart, 10 neighbours at 2.70–3.04 Å and the next at 3.57)\nTo the three boundaries together, at 450 K and a quarter of a monolayer, the free energy of segregation is -0.10 eV. It would be -0.08 without the vibrations and thermal expansion, which are the learned potential's, on the structures that it relaxed.", "cells": [{"cell": "clean grain", "k_mesh": [5, 5, 4], "energy_eV": -240419.26746947475, "stress_GPa": [[-0.0823, -0.0, 0.0], [-0.0, -0.0823, 0.0], [0.0, 0.0, -0.0944]], "total_site_moment_bohr_magnetons": 0.0, "start_made_by": "the ideal lattice", "start_angstrom": {"symbols": ["Ti", "Ti", "Ti", "Ti", "Ti", "Ti", "Ti", "Ti", "Ti", "Ti", "Ti", "Ti", "Ti", "Ti", "Ti", "Ti", "Ti", "Ti", "Ti", "Ti", "Ti", "Ti", "Ti", "Ti", "Ti", "Ti", "Ti", "Ti", "Ti", "Ti", "Ti", "Ti", "Ti", "Ti", "Ti", "Ti", "Ti", "Ti", "Ti", "Ti", "Ti", "Ti", "Ti", "Ti", "Ti", "Ti", "Ti", "Ti", "Ti", "Ti", "Ti", "Ti", "Ti", "Ti", "Ti", "Ti", "Ti", "Ti", "Ti", "Ti", "Ti", "Ti", "Ti", "Ti", "Ti", "Ti", "Ti", "Ti", "Ti", "Ti", "Ti", "Ti", "Ti", "Ti", "Ti", "Ti", "Ti", "Ti", "Ti", "Ti", "Ti", "Ti", "Ti", "Ti", "Ti", "Ti", "Ti", "Ti", "Ti", "Ti", "Ti", "Ti", "Ti", "Ti", "Ti", "Ti"], "cell": [[11.7404, 0.0, 0.0], [-5.8702, 10.167485, 0.0], [0.0, 0.0, 13.9107]], "positions": [[0.0, 0.0, 0.0], [0.0, 1.694581, 2.31845], [0.0, 0.0, 4.6369], [0.0, 1.694581, 6.95535], [0.0, 0.0, 9.2738], [0.0, 1.694581, 11.59225], [-1.46755, 2.541871, 0.0], [-1.46755, 4.236452, 2.31845], [-1.46755, 2.541871, 4.6369], [-1.46755, 4.236452, 6.95535], [-1.46755, 2.541871, 9.2738], [-1.46755, 4.236452, 11.59225], [-2.9351, 5.083742, 0.0], [-2.9351, 6.778323, 2.31845], [-2.9351, 5.083742, 4.6369], [-2.9351, 6.778323, 6.95535], [-2.9351, 5.083742, 9.2738], [-2.9351, 6.778323, 11.59225], [-4.40265, 7.625613, 0.0], [-4.40265, 9.320194, 2.31845], [-4.40265, 7.625613, 4.6369], [-4.40265, 9.320194, 6.95535], [-4.40265, 7.625613, 9.2738], [-4.40265, 9.320194, 11.59225], [2.9351, 0.0, 0.0], [2.9351, 1.694581, 2.31845], [2.9351, 0.0, 4.6369], [2.9351, 1.694581, 6.95535], [2.9351, 0.0, 9.2738], [2.9351, 1.694581, 11.59225], [1.46755, 2.541871, 0.0], [1.46755, 4.236452, 2.31845], [1.46755, 2.541871, 4.6369], [1.46755, 4.236452, 6.95535], [1.46755, 2.541871, 9.2738], [1.46755, 4.236452, 11.59225], [0.0, 5.083742, 0.0], [0.0, 6.778323, 2.31845], [0.0, 5.083742, 4.6369], [0.0, 6.778323, 6.95535], [0.0, 5.083742, 9.2738], [0.0, 6.778323, 11.59225], [-1.46755, 7.625613, 0.0], [-1.46755, 9.320194, 2.31845], [-1.46755, 7.625613, 4.6369], [-1.46755, 9.320194, 6.95535], [-1.46755, 7.625613, 9.2738], [-1.46755, 9.320194, 11.59225], [5.8702, 0.0, 0.0], [5.8702, 1.694581, 2.31845], [5.8702, 0.0, 4.6369], [5.8702, 1.694581, 6.95535], [5.8702, 0.0, 9.2738], [5.8702, 1.694581, 11.59225], [4.40265, 2.541871, 0.0], [4.40265, 4.236452, 2.31845], [4.40265, 2.541871, 4.6369], [4.40265, 4.236452, 6.95535], [4.40265, 2.541871, 9.2738], [4.40265, 4.236452, 11.59225], [2.9351, 5.083742, 0.0], [2.9351, 6.778323, 2.31845], [2.9351, 5.083742, 4.6369], [2.9351, 6.778323, 6.95535], [2.9351, 5.083742, 9.2738], [2.9351, 6.778323, 11.59225], [1.46755, 7.625613, 0.0], [1.46755, 9.320194, 2.31845], [1.46755, 7.625613, 4.6369], [1.46755, 9.320194, 6.95535], [1.46755, 7.625613, 9.2738], [1.46755, 9.320194, 11.59225], [8.8053, 0.0, 0.0], [8.8053, 1.694581, 2.31845], [8.8053, 0.0, 4.6369], [8.8053, 1.694581, 6.95535], [8.8053, 0.0, 9.2738], [8.8053, 1.694581, 11.59225], [7.33775, 2.541871, 0.0], [7.33775, 4.236452, 2.31845], [7.33775, 2.541871, 4.6369], [7.33775, 4.236452, 6.95535], [7.33775, 2.541871, 9.2738], [7.33775, 4.236452, 11.59225], [5.8702, 5.083742, 0.0], [5.8702, 6.778323, 2.31845], [5.8702, 5.083742, 4.6369], [5.8702, 6.778323, 6.95535], [5.8702, 5.083742, 9.2738], [5.8702, 6.778323, 11.59225], [4.40265, 7.625613, 0.0], [4.40265, 9.320194, 2.31845], [4.40265, 7.625613, 4.6369], [4.40265, 9.320194, 6.95535], [4.40265, 7.625613, 9.2738], [4.40265, 9.320194, 11.59225]]}, "relaxed_by_dft_angstrom": {"symbols": ["Ti", "Ti", "Ti", "Ti", "Ti", "Ti", "Ti", "Ti", "Ti", "Ti", "Ti", "Ti", "Ti", "Ti", "Ti", "Ti", "Ti", "Ti", "Ti", "Ti", "Ti", "Ti", "Ti", "Ti", "Ti", "Ti", "Ti", "Ti", "Ti", "Ti", "Ti", "Ti", "Ti", "Ti", "Ti", "Ti", "Ti", "Ti", "Ti", "Ti", "Ti", "Ti", "Ti", "Ti", "Ti", "Ti", "Ti", "Ti", "Ti", "Ti", "Ti", "Ti", "Ti", "Ti", "Ti", "Ti", "Ti", "Ti", "Ti", "Ti", "Ti", "Ti", "Ti", "Ti", "Ti", "Ti", "Ti", "Ti", "Ti", "Ti", "Ti", "Ti", "Ti", "Ti", "Ti", "Ti", "Ti", "Ti", "Ti", "Ti", "Ti", "Ti", "Ti", "Ti", "Ti", "Ti", "Ti", "Ti", "Ti", "Ti", "Ti", "Ti", "Ti", "Ti", "Ti", "Ti"], "cell": [[11.7404, 0.0, 0.0], [-5.8702, 10.167485, 0.0], [0.0, 0.0, 13.9107]], "positions": [[-0.0, -0.0, -0.0], [0.0, 1.694581, 2.31845], [-0.0, -0.0, 4.6369], [0.0, 1.694581, 6.95535], [-0.0, -0.0, 9.2738], [0.0, 1.694581, 11.59225], [-1.46755, 2.541871, -0.0], [-1.46755, 4.236452, 2.31845], [-1.46755, 2.541871, 4.6369], [-1.46755, 4.236452, 6.95535], [-1.46755, 2.541871, 9.2738], [-1.46755, 4.236452, 11.59225], [-2.9351, 5.083742, -0.0], [-2.9351, 6.778323, 2.31845], [-2.9351, 5.083742, 4.6369], [-2.9351, 6.778323, 6.95535], [-2.9351, 5.083742, 9.2738], [-2.9351, 6.778323, 11.59225], [-4.40265, 7.625613, -0.0], [-4.40265, 9.320194, 2.31845], [-4.40265, 7.625613, 4.6369], [-4.40265, 9.320194, 6.95535], [-4.40265, 7.625613, 9.2738], [-4.40265, 9.320194, 11.59225], [2.9351, -0.0, -0.0], [2.9351, 1.694581, 2.31845], [2.9351, -0.0, 4.6369], [2.9351, 1.694581, 6.95535], [2.9351, -0.0, 9.2738], [2.9351, 1.694581, 11.59225], [1.46755, 2.541871, -0.0], [1.46755, 4.236452, 2.31845], [1.46755, 2.541871, 4.6369], [1.46755, 4.236452, 6.95535], [1.46755, 2.541871, 9.2738], [1.46755, 4.236452, 11.59225], [-0.0, 5.083742, -0.0], [-0.0, 6.778323, 2.31845], [-0.0, 5.083742, 4.6369], [-0.0, 6.778323, 6.95535], [-0.0, 5.083742, 9.2738], [-0.0, 6.778323, 11.59225], [-1.46755, 7.625613, -0.0], [-1.46755, 9.320194, 2.31845], [-1.46755, 7.625613, 4.6369], [-1.46755, 9.320194, 6.95535], [-1.46755, 7.625613, 9.2738], [-1.46755, 9.320194, 11.59225], [5.8702, -0.0, -0.0], [5.8702, 1.694581, 2.31845], [5.8702, -0.0, 4.6369], [5.8702, 1.694581, 6.95535], [5.8702, -0.0, 9.2738], [5.8702, 1.694581, 11.59225], [4.40265, 2.541871, -0.0], [4.40265, 4.236452, 2.31845], [4.40265, 2.541871, 4.6369], [4.40265, 4.236452, 6.95535], [4.40265, 2.541871, 9.2738], [4.40265, 4.236452, 11.59225], [2.9351, 5.083742, -0.0], [2.9351, 6.778323, 2.31845], [2.9351, 5.083742, 4.6369], [2.9351, 6.778323, 6.95535], [2.9351, 5.083742, 9.2738], [2.9351, 6.778323, 11.59225], [1.46755, 7.625613, -0.0], [1.46755, 9.320194, 2.31845], [1.46755, 7.625613, 4.6369], [1.46755, 9.320194, 6.95535], [1.46755, 7.625613, 9.2738], [1.46755, 9.320194, 11.59225], [8.8053, -0.0, -0.0], [8.8053, 1.694581, 2.31845], [8.8053, -0.0, 4.6369], [8.8053, 1.694581, 6.95535], [8.8053, -0.0, 9.2738], [8.8053, 1.694581, 11.59225], [7.33775, 2.541871, -0.0], [7.33775, 4.236452, 2.31845], [7.33775, 2.541871, 4.6369], [7.33775, 4.236452, 6.95535], [7.33775, 2.541871, 9.2738], [7.33775, 4.236452, 11.59225], [5.8702, 5.083742, -0.0], [5.8702, 6.778323, 2.31845], [5.8702, 5.083742, 4.6369], [5.8702, 6.778323, 6.95535], [5.8702, 5.083742, 9.2738], [5.8702, 6.778323, 11.59225], [4.40265, 7.625613, -0.0], [4.40265, 9.320194, 2.31845], [4.40265, 7.625613, 4.6369], [4.40265, 9.320194, 6.95535], [4.40265, 7.625613, 9.2738], [4.40265, 9.320194, 11.59225]]}}, {"cell": "grain with one Sc", "site": "in place of one Ti, 12 neighbours at 2.93–2.98 Å and the next at 4.10", "energy_from_the_grain_eV": 0.0, "k_mesh": [5, 5, 4], "energy_eV": -240055.21273483592, "stress_GPa": [[-0.5145, -0.0, -0.0], [-0.0, -0.5145, -0.0], [-0.0, -0.0, -0.4146]], "total_site_moment_bohr_magnetons": 0.0, "start_made_by": "relaxation in the learned potential PET-MAD", "start_angstrom": {"symbols": ["Sc", "Ti", "Ti", "Ti", "Ti", "Ti", "Ti", "Ti", "Ti", "Ti", "Ti", "Ti", "Ti", "Ti", "Ti", "Ti", "Ti", "Ti", "Ti", "Ti", "Ti", "Ti", "Ti", "Ti", "Ti", "Ti", "Ti", "Ti", "Ti", "Ti", "Ti", "Ti", "Ti", "Ti", "Ti", "Ti", "Ti", "Ti", "Ti", "Ti", "Ti", "Ti", "Ti", "Ti", "Ti", "Ti", "Ti", "Ti", "Ti", "Ti", "Ti", "Ti", "Ti", "Ti", "Ti", "Ti", "Ti", "Ti", "Ti", "Ti", "Ti", "Ti", "Ti", "Ti", "Ti", "Ti", "Ti", "Ti", "Ti", "Ti", "Ti", "Ti", "Ti", "Ti", "Ti", "Ti", "Ti", "Ti", "Ti", "Ti", "Ti", "Ti", "Ti", "Ti", "Ti", "Ti", "Ti", "Ti", "Ti", "Ti", "Ti", "Ti", "Ti", "Ti", "Ti", "Ti"], "cell": [[11.7404, 0.0, 0.0], [-5.8702, 10.167485, 0.0], [0.0, 0.0, 13.9107]], "positions": [[0.000944, 0.003896, 0.004883], [0.000944, 1.746993, 2.353887], [0.000944, 0.003896, 4.625259], [0.000944, 1.687965, 6.960233], [0.000944, 0.003896, 9.295207], [0.000944, 1.746993, 11.566579], [-1.490416, 2.586096, 0.004883], [-1.474162, 4.246747, 2.331034], [-1.469418, 2.54797, 4.650764], [-1.462037, 4.241796, 6.960233], [-1.469418, 2.54797, 9.269702], [-1.474162, 4.246747, 11.589432], [-2.929168, 5.090519, 0.004883], [-2.932393, 6.772476, 2.331034], [-2.936437, 5.086322, 4.64846], [-2.930618, 6.785452, 6.960233], [-2.936437, 5.086322, 9.272006], [-2.932393, 6.772476, 11.589432], [-4.378686, 7.588725, 0.004883], [-4.35969, 9.299833, 2.353887], [-4.401204, 7.625973, 4.650764], [-4.410809, 9.329346, 6.960233], [-4.401204, 7.625973, 9.269702], [-4.35969, 9.299833, 11.566579], [2.982875, 0.004352, 0.004883], [2.91979, 1.689093, 2.322836], [2.939358, 0.00523, 4.650764], [2.943714, 1.702905, 6.960233], [2.939358, 0.00523, 9.269702], [2.91979, 1.689093, 11.59763], [1.492305, 2.586096, 0.004883], [1.47605, 4.246747, 2.331034], [1.471306, 2.54797, 4.650764], [1.463925, 4.241796, 6.960233], [1.471306, 2.54797, 9.269702], [1.47605, 4.246747, 11.589432], [0.000944, 5.089242, 0.004883], [0.000944, 6.782219, 2.325159], [0.000944, 5.088047, 4.641638], [0.000944, 6.782219, 6.960233], [0.000944, 5.088047, 9.278828], [0.000944, 6.782219, 11.595307], [-1.465217, 7.628708, 0.004883], [-1.457286, 9.327435, 2.331034], [-1.466252, 7.629306, 4.641638], [-1.467637, 9.31941, 6.960233], [-1.466252, 7.629306, 9.278828], [-1.457286, 9.327435, 11.589432], [5.871144, -0.001864, 0.004883], [5.871144, 1.695992, 2.321277], [5.871144, 0.00653, 4.64846], [5.871144, 1.700006, 6.960233], [5.871144, 0.00653, 9.272006], [5.871144, 1.695992, 11.599189], [4.407539, 2.548045, 0.004883], [4.401442, 4.241591, 2.321277], [4.404872, 2.546505, 4.638785], [4.404919, 4.239583, 6.960233], [4.404872, 2.546505, 9.281681], [4.401442, 4.241591, 11.599189], [2.931056, 5.090519, 0.004883], [2.934281, 6.772476, 2.331034], [2.938325, 5.086322, 4.64846], [2.932506, 6.785452, 6.960233], [2.938325, 5.086322, 9.272006], [2.934281, 6.772476, 11.589432], [1.467106, 7.628708, 0.004883], [1.459175, 9.327435, 2.331034], [1.468141, 7.629306, 4.641638], [1.469525, 9.31941, 6.960233], [1.468141, 7.629306, 9.278828], [1.459175, 9.327435, 11.589432], [8.759414, 0.004352, 0.004883], [8.822498, 1.689093, 2.322836], [8.80293, 0.00523, 4.650764], [8.798574, 1.702905, 6.960233], [8.80293, 0.00523, 9.269702], [8.822498, 1.689093, 11.59763], [7.334749, 2.548045, 0.004883], [7.340846, 4.241591, 2.321277], [7.337416, 2.546505, 4.638785], [7.33737, 4.239583, 6.960233], [7.337416, 2.546505, 9.281681], [7.340846, 4.241591, 11.599189], [5.871144, 5.083083, 0.004883], [5.871144, 6.800988, 2.322836], [5.871144, 5.086163, 4.638785], [5.871144, 6.773363, 6.960233], [5.871144, 5.086163, 9.281681], [5.871144, 6.800988, 11.59763], [4.380574, 7.588725, 0.004883], [4.361578, 9.299833, 2.353887], [4.403093, 7.625973, 4.650764], [4.412697, 9.329346, 6.960233], [4.403093, 7.625973, 9.269702], [4.361578, 9.299833, 11.566579]]}, "relaxed_by_dft_angstrom": {"symbols": ["Sc", "Ti", "Ti", "Ti", "Ti", "Ti", "Ti", "Ti", "Ti", "Ti", "Ti", "Ti", "Ti", "Ti", "Ti", "Ti", "Ti", "Ti", "Ti", "Ti", "Ti", "Ti", "Ti", "Ti", "Ti", "Ti", "Ti", "Ti", "Ti", "Ti", "Ti", "Ti", "Ti", "Ti", "Ti", "Ti", "Ti", "Ti", "Ti", "Ti", "Ti", "Ti", "Ti", "Ti", "Ti", "Ti", "Ti", "Ti", "Ti", "Ti", "Ti", "Ti", "Ti", "Ti", "Ti", "Ti", "Ti", "Ti", "Ti", "Ti", "Ti", "Ti", "Ti", "Ti", "Ti", "Ti", "Ti", "Ti", "Ti", "Ti", "Ti", "Ti", "Ti", "Ti", "Ti", "Ti", "Ti", "Ti", "Ti", "Ti", "Ti", "Ti", "Ti", "Ti", "Ti", "Ti", "Ti", "Ti", "Ti", "Ti", "Ti", "Ti", "Ti", "Ti", "Ti", "Ti"], "cell": [[11.7404, 0.0, 0.0], [-5.8702, 10.167485, 0.0], [0.0, 0.0, 13.9107]], "positions": [[0.000944, 0.003896, 0.004883], [0.000944, 1.756869, 2.350002], [0.000944, 0.003896, 4.604139], [0.000944, 1.675148, 6.960233], [0.000944, 0.003896, 9.316327], [0.000944, 1.756869, 11.570464], [-1.48254, 2.58656, 0.004883], [-1.476111, 4.244522, 2.335086], [-1.468221, 2.546065, 4.654908], [-1.458387, 4.242364, 6.960233], [-1.468221, 2.546065, 9.265558], [-1.476111, 4.244522, 11.58538], [-2.926529, 5.092042, 0.004883], [-2.935294, 6.7719, 2.335086], [-2.93661, 5.086221, 4.653324], [-2.9283, 6.788329, 6.960233], [-2.93661, 5.086221, 9.267142], [-2.935294, 6.7719, 11.58538], [-4.374345, 7.595315, 0.004883], [-4.351136, 9.294894, 2.350002], [-4.402256, 7.627962, 4.654908], [-4.42191, 9.335755, 6.960233], [-4.402256, 7.627962, 9.265558], [-4.351136, 9.294894, 11.570464], [2.979338, -0.002701, 0.004883], [2.922649, 1.690743, 2.329054], [2.937109, 0.005147, 4.654908], [2.951016, 1.707121, 6.960233], [2.937109, 0.005147, 9.265558], [2.922649, 1.690743, 11.591412], [1.484428, 2.58656, 0.004883], [1.478, 4.244522, 2.335086], [1.47011, 2.546065, 4.654908], [1.460275, 4.242364, 6.960233], [1.47011, 2.546065, 9.265558], [1.478, 4.244522, 11.58538], [0.000944, 5.088714, 0.004883], [0.000944, 6.782219, 2.323748], [0.000944, 5.089122, 4.638643], [0.000944, 6.782219, 6.960233], [0.000944, 5.089122, 9.281823], [0.000944, 6.782219, 11.596718], [-1.465675, 7.628972, 0.004883], [-1.458238, 9.330235, 2.335086], [-1.465321, 7.628768, 4.638643], [-1.468969, 9.315965, 6.960233], [-1.465321, 7.628768, 9.281823], [-1.458238, 9.330235, 11.58538], [5.871144, -0.004911, 0.004883], [5.871144, 1.696601, 2.32064], [5.871144, 0.00673, 4.653324], [5.871144, 1.702467, 6.960233], [5.871144, 0.00673, 9.267142], [5.871144, 1.696601, 11.599826], [4.405651, 2.546955, 0.004883], [4.40197, 4.241286, 2.32064], [4.403522, 2.545726, 4.636157], [4.407049, 4.238353, 6.960233], [4.403522, 2.545726, 9.284309], [4.40197, 4.241286, 11.599826], [2.928417, 5.092042, 0.004883], [2.937182, 6.7719, 2.335086], [2.938499, 5.086221, 4.653324], [2.930189, 6.788329, 6.960233], [2.938499, 5.086221, 9.267142], [2.937182, 6.7719, 11.58538], [1.467563, 7.628972, 0.004883], [1.460126, 9.330235, 2.335086], [1.467209, 7.628768, 4.638643], [1.470858, 9.315965, 6.960233], [1.467209, 7.628768, 9.281823], [1.460126, 9.330235, 11.58538], [8.76295, -0.002701, 0.004883], [8.819639, 1.690743, 2.329054], [8.805179, 0.005147, 4.654908], [8.791272, 1.707121, 6.960233], [8.805179, 0.005147, 9.265558], [8.819639, 1.690743, 11.591412], [7.336637, 2.546955, 0.004883], [7.340319, 4.241286, 2.32064], [7.338766, 2.545726, 4.636157], [7.335239, 4.238353, 6.960233], [7.338766, 2.545726, 9.284309], [7.340319, 4.241286, 11.599826], [5.871144, 5.085263, 0.004883], [5.871144, 6.797687, 2.329054], [5.871144, 5.087722, 4.636157], [5.871144, 6.764932, 6.960233], [5.871144, 5.087722, 9.284309], [5.871144, 6.797687, 11.591412], [4.376234, 7.595315, 0.004883], [4.353025, 9.294894, 2.350002], [4.404144, 7.627962, 4.654908], [4.423798, 9.335755, 6.960233], [4.404144, 7.627962, 9.265558], [4.353025, 9.294894, 11.570464]]}}, {"cell": "clean Σ13(31-40) tilt boundary", "k_mesh": [4, 3, 2], "energy_eV": -280478.9120762817, "stress_GPa": [[-3.136, -0.0759, -0.1435], [-0.0759, -0.3206, -0.0244], [-0.1435, -0.0244, -0.8672]], "total_site_moment_bohr_magnetons": 0.0, "start_made_by": "relaxation in the learned potential PET-MAD", "start_angstrom": {"symbols": ["Ti", "Ti", "Ti", "Ti", "Ti", "Ti", "Ti", "Ti", "Ti", "Ti", "Ti", "Ti", "Ti", "Ti", "Ti", "Ti", "Ti", "Ti", "Ti", "Ti", "Ti", "Ti", "Ti", "Ti", "Ti", "Ti", "Ti", "Ti", "Ti", "Ti", "Ti", "Ti", "Ti", "Ti", "Ti", "Ti", "Ti", "Ti", "Ti", "Ti", "Ti", "Ti", "Ti", "Ti", "Ti", "Ti", "Ti", "Ti", "Ti", "Ti", "Ti", "Ti", "Ti", "Ti", "Ti", "Ti", "Ti", "Ti", "Ti", "Ti", "Ti", "Ti", "Ti", "Ti", "Ti", "Ti", "Ti", "Ti", "Ti", "Ti", "Ti", "Ti", "Ti", "Ti", "Ti", "Ti", "Ti", "Ti", "Ti", "Ti", "Ti", "Ti", "Ti", "Ti", "Ti", "Ti", "Ti", "Ti", "Ti", "Ti", "Ti", "Ti", "Ti", "Ti", "Ti", "Ti", "Ti", "Ti", "Ti", "Ti", "Ti", "Ti", "Ti", "Ti", "Ti", "Ti", "Ti", "Ti", "Ti", "Ti", "Ti", "Ti"], "cell": [[9.2738, 0.0, 0.0], [0.0, 10.582654, 0.0], [2.086605, -4.938572, 19.524311]], "positions": [[8.28454, 0.054344, 15.128377], [10.50137, 6.194177, 14.885966], [7.538523, 2.852863, 15.818952], [10.363365, -1.494287, 15.483573], [8.005874, 5.680644, 16.382661], [10.213457, 1.228113, 16.4364], [7.984972, -2.030272, 17.153544], [10.044853, 4.093215, 16.814181], [7.900077, 0.761094, 18.014877], [10.309619, -3.689929, 17.655989], [7.80404, 3.67524, 18.53224], [10.24223, -0.876169, 18.376243], [7.956606, -4.107916, 19.294708], [10.191912, 2.090138, 19.084585], [1.199149, 3.616692, 0.462917], [3.434455, 9.814746, 0.252795], [1.148831, 6.582999, 1.17126], [3.587021, 2.03159, 1.015263], [1.081442, 9.396759, 1.891513], [3.490984, 4.945736, 1.532626], [1.346208, 1.613615, 2.733321], [3.40609, 7.737102, 2.393959], [1.177604, 4.478717, 3.111103], [3.385187, 0.026186, 3.164842], [1.027696, 7.201117, 4.06393], [3.852539, 2.853967, 3.72855], [0.889691, -0.487348, 4.661536], [3.106521, 5.652486, 4.419126], [9.22433, 2.667513, 14.161333], [3.19349, -2.632634, 14.402546], [8.777668, 5.357126, 13.477312], [1.925109, 0.89383, 13.749151], [9.54044, -2.452385, 12.815077], [2.073404, 3.833525, 13.125368], [9.078475, 0.382243, 12.218897], [2.203842, 6.518549, 12.106542], [9.113709, 3.333952, 11.418415], [2.378839, -1.214925, 11.834881], [9.151986, 6.068601, 10.530876], [2.144233, 1.670867, 11.042547], [9.231581, -1.655996, 10.125378], [2.240914, 4.457767, 10.149531], [9.150147, 1.249063, 9.397972], [2.15948, 7.362826, 9.422124], [9.246828, 4.035963, 8.504955], [2.239075, -0.361771, 9.016626], [9.012222, 6.921755, 7.712621], [2.277352, 2.372878, 8.129088], [9.187219, -0.811719, 7.44096], [2.312587, 5.324586, 7.328606], [9.317657, 1.873305, 6.422135], [1.850622, 8.159215, 6.732426], [9.465952, 4.813, 5.798351], [2.613393, 0.349703, 6.07019], [8.197571, 8.339464, 5.144956], [2.166732, 3.039317, 5.38617], [3.64764, 0.054344, 15.128377], [5.86447, 6.194177, 14.885966], [2.901623, 2.852863, 15.818952], [5.726465, -1.494287, 15.483573], [3.368974, 5.680644, 16.382661], [5.576557, 1.228113, 16.4364], [3.348072, -2.030272, 17.153544], [5.407953, 4.093215, 16.814181], [3.263177, 0.761094, 18.014877], [5.672719, -3.689929, 17.655989], [3.16714, 3.67524, 18.53224], [5.60533, -0.876169, 18.376243], [3.319706, -4.107916, 19.294708], [5.555012, 2.090138, 19.084585], [5.836049, 3.616692, 0.462917], [8.071355, 9.814746, 0.252795], [5.785731, 6.582999, 1.17126], [8.223921, 2.03159, 1.015263], [5.718342, 9.396759, 1.891513], [8.127884, 4.945736, 1.532626], [5.983108, 1.613615, 2.733321], [8.04299, 7.737102, 2.393959], [5.814504, 4.478717, 3.111103], [8.022087, 0.026186, 3.164842], [5.664596, 7.201117, 4.06393], [8.489439, 2.853967, 3.72855], [5.526591, -0.487348, 4.661536], [7.743421, 5.652486, 4.419126], [4.58743, 2.667513, 14.161333], [7.83039, -2.632634, 14.402546], [4.140768, 5.357126, 13.477312], [6.562009, 0.89383, 13.749151], [4.90354, -2.452385, 12.815077], [6.710304, 3.833525, 13.125368], [4.441575, 0.382243, 12.218897], [6.840742, 6.518549, 12.106542], [4.476809, 3.333952, 11.418415], [7.015739, -1.214925, 11.834881], [4.515086, 6.068601, 10.530876], [6.781133, 1.670867, 11.042547], [4.594681, -1.655996, 10.125378], [6.877814, 4.457767, 10.149531], [4.513247, 1.249063, 9.397972], [6.79638, 7.362826, 9.422124], [4.609928, 4.035963, 8.504955], [6.875975, -0.361771, 9.016626], [4.375322, 6.921755, 7.712621], [6.914252, 2.372878, 8.129088], [4.550319, -0.811719, 7.44096], [6.949487, 5.324586, 7.328606], [4.680757, 1.873305, 6.422135], [6.487522, 8.159215, 6.732426], [4.829052, 4.813, 5.798351], [7.250293, 0.349703, 6.07019], [3.560671, 8.339464, 5.144956], [6.803632, 3.039317, 5.38617]]}, "relaxed_by_dft_angstrom": {"symbols": ["Ti", "Ti", "Ti", "Ti", "Ti", "Ti", "Ti", "Ti", "Ti", "Ti", "Ti", "Ti", "Ti", "Ti", "Ti", "Ti", "Ti", "Ti", "Ti", "Ti", "Ti", "Ti", "Ti", "Ti", "Ti", "Ti", "Ti", "Ti", "Ti", "Ti", "Ti", "Ti", "Ti", "Ti", "Ti", "Ti", "Ti", "Ti", "Ti", "Ti", "Ti", "Ti", "Ti", "Ti", "Ti", "Ti", "Ti", "Ti", "Ti", "Ti", "Ti", "Ti", "Ti", "Ti", "Ti", "Ti", "Ti", "Ti", "Ti", "Ti", "Ti", "Ti", "Ti", "Ti", "Ti", "Ti", "Ti", "Ti", "Ti", "Ti", "Ti", "Ti", "Ti", "Ti", "Ti", "Ti", "Ti", "Ti", "Ti", "Ti", "Ti", "Ti", "Ti", "Ti", "Ti", "Ti", "Ti", "Ti", "Ti", "Ti", "Ti", "Ti", "Ti", "Ti", "Ti", "Ti", "Ti", "Ti", "Ti", "Ti", "Ti", "Ti", "Ti", "Ti", "Ti", "Ti", "Ti", "Ti", "Ti", "Ti", "Ti", "Ti"], "cell": [[9.2738, 0.0, 0.0], [0.0, 10.582654, 0.0], [2.086605, -4.938572, 19.524311]], "positions": [[8.266245, -0.003844, 15.125327], [10.488684, 6.119645, 14.911225], [7.601742, 2.863128, 15.837667], [10.343627, -1.551484, 15.533203], [7.991599, 5.681297, 16.443662], [10.244124, 1.194685, 16.413109], [7.950306, -2.040427, 17.19225], [10.093816, 4.073308, 16.882448], [7.910004, 0.767075, 17.980974], [10.285554, -3.683872, 17.661337], [7.833141, 3.657098, 18.557568], [10.222191, -0.878294, 18.394464], [7.947344, -4.088056, 19.29952], [10.214422, 2.043683, 19.083473], [1.176639, 3.663147, 0.464029], [3.443718, 9.794886, 0.247982], [1.16887, 6.585124, 1.153038], [3.55792, 2.049732, 0.989935], [1.105507, 9.390702, 1.886165], [3.481057, 4.939755, 1.566528], [1.297245, 1.633522, 2.665054], [3.440755, 7.747257, 2.355253], [1.146937, 4.512145, 3.134393], [3.399462, 0.025533, 3.103841], [1.047434, 7.258314, 4.0143], [3.789319, 2.843702, 3.709835], [0.902377, -0.412815, 4.636277], [3.124816, 5.710673, 4.422176], [9.23041, 2.62554, 14.116963], [3.206888, -2.692462, 14.452464], [8.82481, 5.311663, 13.444288], [1.936064, 0.812288, 13.72427], [9.512648, -2.419723, 12.813399], [2.11737, 3.764682, 13.100728], [9.10428, 0.410212, 12.159538], [2.169004, 6.491472, 12.125931], [9.143169, 3.333716, 11.389454], [2.366476, -1.235673, 11.780823], [9.128286, 6.096689, 10.534258], [2.159727, 1.670412, 11.020416], [9.245279, -1.649528, 10.119512], [2.241889, 4.450624, 10.15898], [9.149172, 1.256206, 9.388523], [2.145783, 7.356358, 9.427991], [9.231334, 4.036418, 8.527087], [2.262776, -0.389859, 9.013244], [9.024585, 6.942502, 7.76668], [2.247892, 2.373114, 8.158049], [9.222057, -0.784643, 7.421572], [2.286781, 5.296618, 7.387965], [9.273691, 1.942148, 6.446775], [1.878413, 8.126553, 6.734103], [9.454997, 4.894541, 5.823233], [2.566251, 0.395167, 6.103214], [8.184173, 8.399292, 5.095038], [2.160651, 3.08129, 5.43054], [3.629345, -0.003844, 15.125327], [5.851784, 6.119645, 14.911225], [2.964842, 2.863128, 15.837667], [5.706727, -1.551484, 15.533203], [3.354699, 5.681297, 16.443662], [5.607224, 1.194685, 16.413109], [3.313406, -2.040427, 17.19225], [5.456916, 4.073308, 16.882448], [3.273104, 0.767075, 17.980974], [5.648654, -3.683872, 17.661337], [3.196241, 3.657098, 18.557568], [5.585291, -0.878294, 18.394464], [3.310444, -4.088056, 19.29952], [5.577522, 2.043683, 19.083473], [5.813539, 3.663147, 0.464029], [8.080618, 9.794886, 0.247982], [5.80577, 6.585124, 1.153038], [8.19482, 2.049732, 0.989935], [5.742407, 9.390702, 1.886165], [8.117957, 4.939755, 1.566528], [5.934145, 1.633522, 2.665054], [8.077655, 7.747257, 2.355253], [5.783837, 4.512145, 3.134393], [8.036362, 0.025533, 3.103841], [5.684334, 7.258314, 4.0143], [8.426219, 2.843702, 3.709835], [5.539277, -0.412815, 4.636277], [7.761716, 5.710673, 4.422176], [4.59351, 2.62554, 14.116963], [7.843788, -2.692462, 14.452464], [4.18791, 5.311663, 13.444288], [6.572964, 0.812288, 13.72427], [4.875748, -2.419723, 12.813399], [6.75427, 3.764682, 13.100728], [4.46738, 0.410212, 12.159538], [6.805904, 6.491472, 12.125931], [4.506269, 3.333716, 11.389454], [7.003376, -1.235673, 11.780823], [4.491386, 6.096689, 10.534258], [6.796627, 1.670412, 11.020416], [4.608379, -1.649528, 10.119512], [6.878789, 4.450624, 10.15898], [4.512272, 1.256206, 9.388523], [6.782683, 7.356358, 9.427991], [4.594434, 4.036418, 8.527087], [6.899676, -0.389859, 9.013244], [4.387685, 6.942502, 7.76668], [6.884792, 2.373114, 8.158049], [4.585157, -0.784643, 7.421572], [6.923681, 5.296618, 7.387965], [4.636791, 1.942148, 6.446775], [6.515313, 8.126553, 6.734103], [4.818097, 4.894541, 5.823233], [7.203151, 0.395167, 6.103214], [3.547273, 8.399292, 5.095038], [6.797551, 3.08129, 5.43054]]}}, {"cell": "Σ13(31-40) tilt boundary with one Sc", "site": "in place of one Ti, 0.1 Å from site 14, 12 neighbours at 2.70–3.16 Å and the next at 3.88", "energy_from_the_grain_eV": -0.027, "k_mesh": [4, 3, 2], "energy_eV": -280114.88767797867, "stress_GPa": [[-3.5314, -0.1162, -0.1946], [-0.1162, -0.6961, 0.0236], [-0.1946, 0.0236, -1.1457]], "total_site_moment_bohr_magnetons": 0.0, "start_made_by": "relaxation in the learned potential PET-MAD", "start_angstrom": {"symbols": ["Ti", "Ti", "Ti", "Ti", "Ti", "Ti", "Ti", "Ti", "Ti", "Ti", "Ti", "Ti", "Ti", "Ti", "Ti", "Ti", "Ti", "Ti", "Ti", "Ti", "Ti", "Ti", "Ti", "Ti", "Ti", "Ti", "Ti", "Ti", "Ti", "Ti", "Ti", "Ti", "Ti", "Sc", "Ti", "Ti", "Ti", "Ti", "Ti", "Ti", "Ti", "Ti", "Ti", "Ti", "Ti", "Ti", "Ti", "Ti", "Ti", "Ti", "Ti", "Ti", "Ti", "Ti", "Ti", "Ti", "Ti", "Ti", "Ti", "Ti", "Ti", "Ti", "Ti", "Ti", "Ti", "Ti", "Ti", "Ti", "Ti", "Ti", "Ti", "Ti", "Ti", "Ti", "Ti", "Ti", "Ti", "Ti", "Ti", "Ti", "Ti", "Ti", "Ti", "Ti", "Ti", "Ti", "Ti", "Ti", "Ti", "Ti", "Ti", "Ti", "Ti", "Ti", "Ti", "Ti", "Ti", "Ti", "Ti", "Ti", "Ti", "Ti", "Ti", "Ti", "Ti", "Ti", "Ti", "Ti", "Ti", "Ti", "Ti", "Ti"], "cell": [[9.2738, 0.0, 0.0], [0.0, 10.582654, 0.0], [2.086605, -4.938572, 19.524311]], "positions": [[8.266684, -0.003273, 15.142692], [10.442174, 6.209828, 14.954705], [7.600641, 2.865196, 15.845514], [10.353348, -1.523466, 15.55025], [7.991492, 5.693794, 16.472369], [10.239939, 1.21417, 16.413704], [7.956802, -2.046114, 17.208451], [10.109516, 4.086585, 16.860461], [7.910941, 0.764831, 17.999135], [10.296511, -3.692044, 17.68712], [7.847077, 3.649342, 18.566132], [10.220794, -0.876717, 18.4096], [7.94763, -4.086557, 19.311635], [10.22078, 2.048891, 19.081324], [1.174776, 3.653524, 0.472707], [3.455626, 9.796002, 0.262503], [1.166795, 6.584115, 1.166268], [3.557135, 2.051666, 1.004433], [1.109048, 9.392873, 1.893747], [3.480219, 4.94585, 1.565577], [1.297707, 1.632717, 2.6793], [3.441321, 7.748432, 2.360573], [1.147642, 4.509546, 3.138047], [3.402592, 0.029104, 3.113066], [1.047422, 7.255764, 4.019408], [3.791879, 2.846548, 3.711345], [0.903129, -0.418006, 4.639135], [3.131132, 5.713024, 4.417297], [9.131711, 2.55987, 14.103449], [3.206212, -2.677748, 14.448471], [8.797062, 5.344096, 13.469526], [1.92038, 0.763889, 13.730575], [9.522603, -2.403136, 12.821079], [2.118836, 3.768823, 13.183282], [9.102543, 0.418713, 12.16083], [2.196944, 6.54508, 12.103733], [9.116468, 3.331652, 11.361674], [2.372562, -1.221983, 11.772349], [9.131513, 6.094547, 10.551017], [2.154334, 1.649261, 10.993782], [9.250536, -1.646695, 10.120777], [2.240728, 4.466795, 10.144442], [9.146246, 1.249059, 9.376124], [2.139939, 7.354329, 9.415726], [9.228532, 4.042629, 8.525083], [2.264097, -0.391905, 8.994419], [9.022059, 6.93793, 7.76611], [2.243974, 2.376938, 8.152244], [9.222685, -0.795514, 7.420245], [2.286332, 5.297735, 7.375052], [9.272419, 1.936074, 6.44347], [1.874912, 8.12402, 6.727497], [9.450664, 4.889815, 5.824627], [2.563357, 0.394755, 6.105478], [8.182463, 8.39812, 5.094617], [2.161406, 3.080179, 5.429614], [3.648962, 0.008871, 15.13157], [5.870398, 6.138103, 14.918409], [3.04645, 2.822935, 15.937719], [5.711087, -1.546666, 15.561688], [3.360381, 5.676898, 16.421178], [5.607002, 1.197717, 16.436475], [3.312861, -2.046093, 17.200136], [5.480631, 4.095077, 16.910783], [3.267017, 0.745943, 17.998301], [5.647397, -3.674814, 17.674857], [3.194924, 3.681025, 18.577157], [5.586089, -0.884224, 18.411011], [3.317075, -4.091829, 19.312435], [5.570741, 2.053837, 19.088491], [5.814172, 3.659939, 0.476513], [8.082468, 9.798917, 0.259352], [5.805919, 6.587055, 1.157433], [8.194112, 2.047023, 1.002066], [5.747327, 9.389817, 1.898508], [8.118705, 4.945804, 1.56789], [5.934423, 1.63208, 2.677509], [8.078898, 7.749251, 2.35813], [5.784143, 4.513132, 3.13741], [8.038532, 0.029317, 3.115331], [5.686164, 7.257512, 4.018339], [8.426866, 2.846874, 3.710612], [5.539471, -0.415233, 4.641555], [7.766606, 5.712273, 4.420218], [4.656628, 2.642355, 14.170043], [7.845054, -2.675371, 14.458723], [4.279134, 5.372471, 13.418768], [6.572116, 0.814575, 13.738724], [4.891374, -2.382239, 12.823857], [6.756899, 3.776542, 13.076866], [4.46049, 0.447937, 12.160944], [6.804637, 6.514953, 12.134365], [4.516006, 3.325285, 11.374142], [7.005165, -1.220485, 11.77251], [4.491939, 6.099981, 10.534113], [6.799261, 1.674403, 11.020134], [4.606728, -1.646592, 10.120573], [6.871354, 4.461748, 10.15312], [4.514884, 1.250606, 9.384379], [6.782311, 7.362431, 9.42627], [4.590809, 4.036187, 8.520918], [6.902334, -0.391645, 9.008374], [4.386061, 6.940429, 7.763361], [6.882572, 2.381033, 8.156942], [4.591516, -0.790951, 7.420344], [6.920718, 5.298696, 7.38232], [4.635465, 1.936769, 6.446025], [6.513758, 8.12544, 6.7316], [4.817377, 4.891924, 5.821956], [7.199361, 0.395489, 6.110562], [3.546492, 8.398467, 5.094123], [6.796993, 3.080549, 5.430312]]}, "relaxed_by_dft_angstrom": {"symbols": ["Ti", "Ti", "Ti", "Ti", "Ti", "Ti", "Ti", "Ti", "Ti", "Ti", "Ti", "Ti", "Ti", "Ti", "Ti", "Ti", "Ti", "Ti", "Ti", "Ti", "Ti", "Ti", "Ti", "Ti", "Ti", "Ti", "Ti", "Ti", "Ti", "Ti", "Ti", "Ti", "Ti", "Sc", "Ti", "Ti", "Ti", "Ti", "Ti", "Ti", "Ti", "Ti", "Ti", "Ti", "Ti", "Ti", "Ti", "Ti", "Ti", "Ti", "Ti", "Ti", "Ti", "Ti", "Ti", "Ti", "Ti", "Ti", "Ti", "Ti", "Ti", "Ti", "Ti", "Ti", "Ti", "Ti", "Ti", "Ti", "Ti", "Ti", "Ti", "Ti", "Ti", "Ti", "Ti", "Ti", "Ti", "Ti", "Ti", "Ti", "Ti", "Ti", "Ti", "Ti", "Ti", "Ti", "Ti", "Ti", "Ti", "Ti", "Ti", "Ti", "Ti", "Ti", "Ti", "Ti", "Ti", "Ti", "Ti", "Ti", "Ti", "Ti", "Ti", "Ti", "Ti", "Ti", "Ti", "Ti", "Ti", "Ti", "Ti", "Ti"], "cell": [[9.2738, 0.0, 0.0], [0.0, 10.582654, 0.0], [2.086605, -4.938572, 19.524311]], "positions": [[8.259475, -0.010937, 15.143657], [10.428769, 6.214978, 14.961484], [7.605391, 2.865449, 15.841423], [10.356396, -1.525643, 15.552422], [7.993113, 5.690343, 16.48277], [10.25836, 1.20159, 16.412289], [7.96344, -2.057987, 17.203644], [10.110033, 4.075212, 16.868611], [7.916092, 0.759736, 17.997799], [10.300835, -3.694863, 17.687751], [7.849893, 3.644166, 18.564263], [10.224168, -0.878916, 18.407186], [7.949488, -4.087232, 19.31374], [10.229225, 2.041496, 19.079872], [1.180686, 3.650275, 0.470472], [3.458963, 9.785733, 0.266194], [1.173723, 6.578906, 1.166462], [3.560119, 2.046319, 1.007046], [1.110447, 9.386739, 1.897332], [3.486115, 4.937068, 1.568502], [1.298885, 1.632145, 2.678287], [3.443864, 7.741503, 2.363344], [1.149775, 4.508551, 3.137069], [3.402896, 0.026812, 3.114772], [1.045004, 7.255931, 4.026652], [3.788149, 2.844343, 3.713044], [0.900507, -0.412226, 4.64407], [3.127471, 5.712923, 4.419958], [9.126629, 2.541355, 14.097666], [3.18517, -2.680218, 14.433804], [8.80309, 5.34403, 13.470928], [1.924241, 0.765705, 13.738588], [9.522825, -2.397553, 12.827449], [2.113295, 3.772015, 13.221342], [9.096335, 0.42081, 12.153263], [2.17687, 6.543507, 12.099146], [9.129909, 3.338889, 11.368409], [2.369135, -1.224223, 11.77656], [9.118224, 6.098945, 10.541596], [2.148097, 1.650251, 10.992528], [9.243398, -1.647079, 10.11878], [2.235199, 4.478297, 10.144931], [9.140481, 1.259624, 9.372204], [2.133373, 7.356416, 9.417577], [9.225661, 4.048455, 8.52462], [2.257208, -0.384832, 8.998034], [9.021419, 6.947133, 7.75849], [2.244486, 2.38268, 8.155638], [9.214796, -0.785462, 7.420323], [2.284492, 5.305308, 7.373281], [9.273381, 1.946599, 6.444342], [1.880623, 8.134322, 6.735073], [9.448037, 4.89289, 5.823442], [2.563362, 0.400977, 6.104717], [8.179094, 8.403251, 5.091515], [2.160227, 3.084186, 5.43121], [3.65761, 0.000812, 15.114345], [5.86582, 6.128847, 14.926651], [3.049641, 2.817592, 15.937364], [5.706471, -1.56246, 15.565853], [3.36686, 5.668024, 16.416803], [5.622166, 1.182993, 16.431914], [3.317702, -2.054368, 17.196448], [5.48465, 4.078691, 16.921862], [3.278668, 0.737286, 17.991951], [5.650444, -3.689281, 17.676239], [3.204084, 3.672647, 18.577709], [5.595113, -0.892839, 18.410246], [3.320788, -4.101131, 19.311576], [5.576434, 2.045912, 19.090363], [5.81949, 3.654546, 0.478505], [8.080332, 9.793376, 0.258901], [5.811588, 6.583231, 1.156468], [8.199953, 2.045137, 1.001734], [5.747941, 9.384834, 1.905799], [8.124191, 4.939601, 1.567649], [5.934918, 1.631341, 2.675032], [8.081112, 7.743609, 2.357207], [5.786762, 4.513667, 3.139022], [8.039794, 0.027733, 3.112387], [5.683891, 7.254465, 4.023907], [8.42263, 2.845459, 3.711303], [5.538582, -0.410096, 4.645112], [7.765764, 5.713081, 4.420918], [4.672823, 2.648239, 14.180947], [7.831668, -2.675897, 14.45003], [4.28308, 5.372028, 13.403743], [6.567694, 0.809468, 13.722081], [4.890371, -2.377998, 12.830564], [6.758749, 3.791899, 13.061155], [4.462387, 0.451043, 12.148815], [6.806671, 6.526101, 12.12713], [4.506529, 3.334178, 11.378359], [6.996719, -1.219881, 11.765301], [4.492325, 6.10939, 10.538169], [6.798162, 1.690459, 11.018269], [4.601823, -1.643445, 10.116401], [6.865834, 4.460432, 10.153651], [4.512031, 1.263327, 9.386469], [6.777794, 7.367666, 9.417296], [4.586523, 4.047409, 8.524304], [6.895539, -0.380497, 9.010595], [4.387249, 6.947563, 7.764579], [6.880078, 2.390195, 8.153777], [4.583635, -0.778261, 7.421185], [6.91938, 5.306579, 7.381524], [4.636247, 1.946103, 6.444564], [6.515183, 8.135833, 6.732633], [4.81411, 4.895568, 5.823752], [7.201011, 0.401452, 6.109439], [3.545648, 8.401532, 5.094891], [6.795527, 3.082601, 5.42877]]}}, {"cell": "Σ13(31-40) tilt boundary with one Sc", "site": "in place of one Ti, 0.1 Å from site 12, 12 neighbours at 2.75–3.24 Å and the next at 3.77", "energy_from_the_grain_eV": -0.001, "k_mesh": [4, 3, 2], "energy_eV": -280114.8609308899, "stress_GPa": [[-3.4433, -0.0682, -0.0979], [-0.0682, -0.7226, -0.0673], [-0.0979, -0.0673, -1.1982]], "total_site_moment_bohr_magnetons": 0.0, "start_made_by": "relaxation in the learned potential PET-MAD", "start_angstrom": {"symbols": ["Ti", "Ti", "Ti", "Ti", "Ti", "Ti", "Ti", "Ti", "Ti", "Ti", "Ti", "Ti", "Ti", "Ti", "Ti", "Ti", "Ti", "Ti", "Ti", "Ti", "Sc", "Ti", "Ti", "Ti", "Ti", "Ti", "Ti", "Ti", "Ti", "Ti", "Ti", "Ti", "Ti", "Ti", "Ti", "Ti", "Ti", "Ti", "Ti", "Ti", "Ti", "Ti", "Ti", "Ti", "Ti", "Ti", "Ti", "Ti", "Ti", "Ti", "Ti", "Ti", "Ti", "Ti", "Ti", "Ti", "Ti", "Ti", "Ti", "Ti", "Ti", "Ti", "Ti", "Ti", "Ti", "Ti", "Ti", "Ti", "Ti", "Ti", "Ti", "Ti", "Ti", "Ti", "Ti", "Ti", "Ti", "Ti", "Ti", "Ti", "Ti", "Ti", "Ti", "Ti", "Ti", "Ti", "Ti", "Ti", "Ti", "Ti", "Ti", "Ti", "Ti", "Ti", "Ti", "Ti", "Ti", "Ti", "Ti", "Ti", "Ti", "Ti", "Ti", "Ti", "Ti", "Ti", "Ti", "Ti", "Ti", "Ti", "Ti", "Ti"], "cell": [[9.2738, 0.0, 0.0], [0.0, 10.582654, 0.0], [2.086605, -4.938572, 19.524311]], "positions": [[8.272454, -0.001099, 15.130477], [10.488746, 6.122334, 14.908776], [7.607348, 2.866668, 15.834029], [10.347331, -1.544706, 15.534398], [7.99615, 5.682087, 16.435954], [10.244305, 1.208116, 16.41094], [7.951676, -2.046911, 17.199101], [10.098661, 4.078737, 16.88425], [7.915531, 0.77068, 17.973437], [10.289213, -3.68599, 17.652677], [7.837082, 3.649778, 18.554914], [10.221903, -0.867452, 18.38312], [7.949557, -4.102859, 19.289786], [10.221876, 2.044214, 19.08516], [1.17593, 3.686885, 0.439842], [3.452188, 9.792189, 0.270516], [1.180777, 6.582886, 1.140814], [3.583299, 2.054787, 0.959141], [1.116753, 9.351628, 1.87698], [3.478533, 4.906791, 1.581047], [1.293975, 1.66733, 2.714282], [3.44697, 7.72171, 2.361983], [1.115653, 4.59162, 3.153818], [3.457349, -0.043155, 3.108411], [1.048646, 7.270506, 4.030907], [3.841887, 2.855446, 3.762436], [0.89653, -0.466919, 4.674495], [3.133346, 5.718892, 4.437397], [9.232018, 2.631075, 14.113985], [3.209539, -2.687139, 14.453638], [8.827221, 5.316029, 13.441622], [1.939105, 0.815205, 13.728111], [9.512427, -2.414628, 12.813131], [2.11849, 3.767219, 13.10387], [9.106065, 0.413678, 12.165953], [2.171661, 6.495168, 12.132291], [9.14406, 3.339904, 11.387771], [2.36632, -1.229676, 11.786583], [9.127515, 6.102083, 10.53664], [2.159645, 1.675211, 11.030789], [9.244165, -1.640098, 10.124501], [2.241287, 4.457627, 10.16872], [9.150058, 1.262441, 9.395255], [2.144502, 7.373, 9.444374], [9.232887, 4.042359, 8.529342], [2.267123, -0.380957, 9.025939], [9.016492, 6.95539, 7.78396], [2.240724, 2.366511, 8.173182], [9.229075, -0.759701, 7.431991], [2.280098, 5.326753, 7.406089], [9.283693, 1.958255, 6.417948], [1.866709, 8.13733, 6.746381], [9.446725, 4.910418, 5.83423], [2.558903, 0.410193, 6.092835], [8.181514, 8.398401, 5.1137], [2.217943, 3.154511, 5.508214], [3.636313, -0.000314, 15.125835], [5.852505, 6.122387, 14.910754], [2.970015, 2.870051, 15.830716], [5.712052, -1.545778, 15.535855], [3.358784, 5.682454, 16.433888], [5.611862, 1.203705, 16.412953], [3.318518, -2.041367, 17.190505], [5.463304, 4.078002, 16.884488], [3.276655, 0.776576, 17.962774], [5.649837, -3.691627, 17.657696], [3.203902, 3.659016, 18.547034], [5.590522, -0.868306, 18.394589], [3.312356, -4.095135, 19.287705], [5.584011, 2.035876, 19.086331], [5.821781, 3.662376, 0.466517], [8.094877, 9.79366, 0.254297], [5.812164, 6.568951, 1.154233], [8.164847, 2.051868, 0.954946], [5.760114, 9.361967, 1.880041], [8.128854, 4.932733, 1.566209], [5.918109, 1.612436, 2.653758], [8.086216, 7.724626, 2.360666], [5.787032, 4.520147, 3.148534], [8.030604, -0.011216, 3.096201], [5.684347, 7.280196, 4.019285], [8.321736, 2.912748, 3.706312], [5.55083, -0.412237, 4.653639], [7.740608, 5.720778, 4.447975], [4.59607, 2.630549, 14.115106], [7.846688, -2.687922, 14.455033], [4.190814, 5.31511, 13.442483], [6.575774, 0.81311, 13.729485], [4.876558, -2.415326, 12.814711], [6.756328, 3.765632, 13.103488], [4.469323, 0.412959, 12.167081], [6.806989, 6.492976, 12.131903], [4.506865, 3.338886, 11.39261], [7.003448, -1.229801, 11.785977], [4.490761, 6.099085, 10.535805], [6.799645, 1.673364, 11.030588], [4.608959, -1.645273, 10.128295], [6.87894, 4.452712, 10.164347], [4.516843, 1.261736, 9.405376], [6.780735, 7.366337, 9.44288], [4.587559, 4.029856, 8.531025], [6.898728, -0.383509, 9.017102], [4.383831, 6.954615, 7.788026], [6.891879, 2.374621, 8.167879], [4.584003, -0.780405, 7.437442], [6.916506, 5.3061, 7.412569], [4.645883, 1.926111, 6.482362], [6.510163, 8.135037, 6.748285], [4.815797, 4.906647, 5.840743], [7.220773, 0.405706, 6.09509], [3.549602, 8.399664, 5.11663], [6.776654, 3.100587, 5.451034]]}, "relaxed_by_dft_angstrom": {"symbols": ["Ti", "Ti", "Ti", "Ti", "Ti", "Ti", "Ti", "Ti", "Ti", "Ti", "Ti", "Ti", "Ti", "Ti", "Ti", "Ti", "Ti", "Ti", "Ti", "Ti", "Sc", "Ti", "Ti", "Ti", "Ti", "Ti", "Ti", "Ti", "Ti", "Ti", "Ti", "Ti", "Ti", "Ti", "Ti", "Ti", "Ti", "Ti", "Ti", "Ti", "Ti", "Ti", "Ti", "Ti", "Ti", "Ti", "Ti", "Ti", "Ti", "Ti", "Ti", "Ti", "Ti", "Ti", "Ti", "Ti", "Ti", "Ti", "Ti", "Ti", "Ti", "Ti", "Ti", "Ti", "Ti", "Ti", "Ti", "Ti", "Ti", "Ti", "Ti", "Ti", "Ti", "Ti", "Ti", "Ti", "Ti", "Ti", "Ti", "Ti", "Ti", "Ti", "Ti", "Ti", "Ti", "Ti", "Ti", "Ti", "Ti", "Ti", "Ti", "Ti", "Ti", "Ti", "Ti", "Ti", "Ti", "Ti", "Ti", "Ti", "Ti", "Ti", "Ti", "Ti", "Ti", "Ti", "Ti", "Ti", "Ti", "Ti", "Ti", "Ti"], "cell": [[9.2738, 0.0, 0.0], [0.0, 10.582654, 0.0], [2.086605, -4.938572, 19.524311]], "positions": [[8.265821, -0.00989, 15.128655], [10.488115, 6.114801, 14.909531], [7.607785, 2.857002, 15.835942], [10.344301, -1.558156, 15.525187], [7.99364, 5.671443, 16.43829], [10.245073, 1.190187, 16.407969], [7.951126, -2.049138, 17.189266], [10.100292, 4.065636, 16.876857], [7.915337, 0.760265, 17.979053], [10.285558, -3.693022, 17.652171], [7.838385, 3.649308, 18.546285], [10.223831, -0.882137, 18.381748], [7.946847, -4.096483, 19.291163], [10.225683, 2.03983, 19.075849], [1.175466, 3.68607, 0.447848], [3.46138, 9.787541, 0.256196], [1.183602, 6.577428, 1.141737], [3.570115, 2.048377, 0.962369], [1.120467, 9.372795, 1.870149], [3.492688, 4.915138, 1.561593], [1.317664, 1.686349, 2.781041], [3.445731, 7.719346, 2.348741], [1.122938, 4.596599, 3.1474], [3.449286, -0.032541, 3.109941], [1.050681, 7.281953, 4.033555], [3.870957, 2.872955, 3.781541], [0.898168, -0.471916, 4.683963], [3.122144, 5.731485, 4.439484], [9.230286, 2.622415, 14.113177], [3.208777, -2.696262, 14.45506], [8.827615, 5.310146, 13.44153], [1.93303, 0.805499, 13.730751], [9.501553, -2.420975, 12.806794], [2.116276, 3.762721, 13.114354], [9.101491, 0.408642, 12.167861], [2.165204, 6.488495, 12.137187], [9.139736, 3.343171, 11.389518], [2.361508, -1.235742, 11.78777], [9.124708, 6.105421, 10.535975], [2.150568, 1.677345, 11.04194], [9.235241, -1.638781, 10.11643], [2.24223, 4.456669, 10.174963], [9.142848, 1.259251, 9.400427], [2.145225, 7.372071, 9.449846], [9.227421, 4.052042, 8.527188], [2.263107, -0.378051, 9.033031], [9.017544, 6.960695, 7.771853], [2.230637, 2.372844, 8.183088], [9.22331, -0.747361, 7.438177], [2.283174, 5.324022, 7.415983], [9.281164, 1.984266, 6.40559], [1.883687, 8.140445, 6.761565], [9.47596, 4.925374, 5.819027], [2.56699, 0.412434, 6.104222], [8.176673, 8.400188, 5.113817], [2.237125, 3.156054, 5.514186], [3.628301, -0.009265, 15.127548], [5.853869, 6.115021, 14.910691], [2.971564, 2.857173, 15.839461], [5.709005, -1.555834, 15.525893], [3.357206, 5.674037, 16.431048], [5.614359, 1.18779, 16.410036], [3.318349, -2.045387, 17.189175], [5.462795, 4.066423, 16.878248], [3.277994, 0.767126, 17.968025], [5.651532, -3.697346, 17.654112], [3.205482, 3.658503, 18.552507], [5.59261, -0.881588, 18.392231], [3.309709, -4.100881, 19.281234], [5.585703, 2.034349, 19.076672], [5.823237, 3.651501, 0.463198], [8.085948, 9.785307, 0.243957], [5.81477, 6.582132, 1.140673], [8.179601, 2.042573, 0.968821], [5.759067, 9.371411, 1.877869], [8.126129, 4.93484, 1.556523], [5.924998, 1.617175, 2.65063], [8.093977, 7.72342, 2.3498], [5.788676, 4.545715, 3.129455], [8.027047, -0.018173, 3.095609], [5.690998, 7.299979, 4.001989], [8.313865, 2.917035, 3.70653], [5.535732, -0.380856, 4.673673], [7.732297, 5.727194, 4.447954], [4.595622, 2.625109, 14.120658], [7.843978, -2.69575, 14.453487], [4.191393, 5.309797, 13.443111], [6.571594, 0.807128, 13.728395], [4.868199, -2.42061, 12.811433], [6.755008, 3.762457, 13.111087], [4.46316, 0.40987, 12.170427], [6.802637, 6.488138, 12.132676], [4.50623, 3.338443, 11.400746], [6.997383, -1.233278, 11.78208], [4.489234, 6.101519, 10.537896], [6.794258, 1.670209, 11.036026], [4.604141, -1.644767, 10.126913], [6.875842, 4.453265, 10.165217], [4.504384, 1.268397, 9.416661], [6.78378, 7.365478, 9.44184], [4.589353, 4.029955, 8.526547], [6.889114, -0.380402, 9.011814], [4.390825, 6.958104, 7.791538], [6.894846, 2.363909, 8.176133], [4.572663, -0.774505, 7.437567], [6.918016, 5.305208, 7.40665], [4.648735, 1.930345, 6.516658], [6.510421, 8.141823, 6.741562], [4.837026, 4.936997, 5.821749], [7.24977, 0.41642, 6.065226], [3.550911, 8.412198, 5.105763], [6.768994, 3.115398, 5.458967]]}}, {"cell": "Σ13(31-40) tilt boundary with one Sc", "site": "in place of one Ti, 0.1 Å from site 17, 12 neighbours at 2.74–3.13 Å and the next at 3.93", "energy_from_the_grain_eV": 0.004, "k_mesh": [4, 3, 2], "energy_eV": -280114.8548467828, "stress_GPa": [[-3.506, -0.0586, -0.1579], [-0.0586, -0.6457, 0.0011], [-0.1579, 0.0011, -1.223]], "total_site_moment_bohr_magnetons": 0.0, "start_made_by": "relaxation in the learned potential PET-MAD", "start_angstrom": {"symbols": ["Ti", "Ti", "Ti", "Ti", "Sc", "Ti", "Ti", "Ti", "Ti", "Ti", "Ti", "Ti", "Ti", "Ti", "Ti", "Ti", "Ti", "Ti", "Ti", "Ti", "Ti", "Ti", "Ti", "Ti", "Ti", "Ti", "Ti", "Ti", "Ti", "Ti", "Ti", "Ti", "Ti", "Ti", "Ti", "Ti", "Ti", "Ti", "Ti", "Ti", "Ti", "Ti", "Ti", "Ti", "Ti", "Ti", "Ti", "Ti", "Ti", "Ti", "Ti", "Ti", "Ti", "Ti", "Ti", "Ti", "Ti", "Ti", "Ti", "Ti", "Ti", "Ti", "Ti", "Ti", "Ti", "Ti", "Ti", "Ti", "Ti", "Ti", "Ti", "Ti", "Ti", "Ti", "Ti", "Ti", "Ti", "Ti", "Ti", "Ti", "Ti", "Ti", "Ti", "Ti", "Ti", "Ti", "Ti", "Ti", "Ti", "Ti", "Ti", "Ti", "Ti", "Ti", "Ti", "Ti", "Ti", "Ti", "Ti", "Ti", "Ti", "Ti", "Ti", "Ti", "Ti", "Ti", "Ti", "Ti", "Ti", "Ti", "Ti", "Ti"], "cell": [[9.2738, 0.0, 0.0], [0.0, 10.582654, 0.0], [2.086605, -4.938572, 19.524311]], "positions": [[8.287264, 0.006231, 15.119414], [10.554391, 6.083592, 14.861094], [7.602371, 2.801194, 15.845547], [10.3285, -1.596111, 15.551289], [7.997829, 5.699265, 16.385032], [10.251516, 1.166066, 16.416972], [7.943972, -1.978799, 17.213331], [10.154974, 4.023251, 16.927106], [7.911379, 0.774871, 18.005279], [10.311659, -3.654056, 17.691268], [7.846213, 3.638142, 18.600254], [10.224585, -0.8749, 18.414987], [7.946142, -4.076689, 19.330791], [10.222983, 2.040772, 19.102768], [1.174202, 3.665807, 0.477934], [3.456916, 9.806689, 0.243506], [1.173351, 6.577714, 1.170991], [3.558383, 2.056193, 1.015737], [1.110778, 9.39777, 1.897648], [3.482131, 4.94462, 1.588399], [1.301898, 1.644381, 2.691135], [3.442115, 7.757263, 2.36269], [1.149327, 4.514083, 3.150043], [3.405017, 0.037178, 3.112778], [1.047878, 7.261256, 4.023393], [3.793568, 2.850139, 3.726125], [0.904159, -0.41059, 4.64058], [3.131805, 5.721591, 4.430795], [9.236812, 2.643616, 14.134728], [3.21071, -2.699536, 14.455512], [8.889017, 5.318716, 13.34262], [1.926909, 0.790908, 13.731898], [9.51885, -2.409761, 12.808604], [2.135076, 3.724751, 13.091358], [9.105326, 0.413806, 12.153497], [2.159948, 6.486735, 12.120298], [9.141173, 3.317033, 11.384592], [2.363944, -1.233276, 11.769119], [9.119998, 6.108999, 10.50929], [2.165149, 1.664304, 11.016107], [9.244572, -1.646067, 10.109134], [2.236789, 4.448022, 10.167697], [9.149806, 1.254818, 9.387929], [2.145693, 7.362718, 9.422251], [9.230944, 4.035132, 8.525556], [2.264334, -0.386825, 9.006287], [9.017889, 6.952117, 7.75752], [2.247861, 2.377819, 8.161253], [9.226211, -0.780718, 7.418457], [2.284776, 5.3025, 7.39713], [9.274391, 1.941437, 6.45062], [1.877679, 8.13146, 6.732932], [9.45449, 4.897976, 5.831392], [2.564809, 0.402709, 6.106176], [8.181803, 8.410881, 5.091546], [2.163033, 3.091624, 5.444032], [3.632367, -0.004652, 15.12486], [5.756335, 6.164269, 14.880955], [2.982814, 2.84895, 15.84305], [5.705287, -1.554287, 15.544572], [3.345585, 5.677075, 16.479906], [5.614199, 1.17466, 16.422871], [3.314844, -2.024865, 17.200648], [5.458644, 4.058085, 16.914365], [3.274892, 0.777231, 17.990322], [5.617677, -3.648143, 17.684485], [3.213544, 3.651335, 18.588534], [5.576447, -0.866896, 18.424177], [3.311787, -4.07979, 19.324367], [5.583528, 2.046921, 19.099282], [5.814434, 3.669358, 0.482263], [8.088819, 9.800588, 0.235219], [5.807594, 6.583415, 1.177027], [8.194613, 2.050712, 1.01402], [5.749098, 9.39991, 1.900523], [8.118875, 4.944257, 1.586987], [5.937094, 1.642587, 2.690107], [8.080271, 7.754329, 2.361513], [5.786457, 4.51427, 3.152611], [8.041852, 0.036892, 3.112365], [5.684388, 7.262659, 4.026108], [8.428581, 2.850782, 3.723081], [5.540351, -0.408869, 4.642444], [7.766943, 5.721858, 4.432019], [4.615407, 2.631079, 14.129628], [7.812392, -2.638003, 14.408382], [4.168236, 5.315544, 13.438894], [6.577335, 0.813358, 13.723093], [4.870162, -2.406641, 12.806763], [6.766637, 3.779713, 13.122637], [4.459728, 0.425193, 12.16317], [6.800231, 6.503551, 12.123192], [4.515326, 3.339063, 11.3878], [6.995767, -1.221945, 11.759615], [4.486796, 6.100386, 10.525509], [6.795583, 1.67532, 11.023205], [4.60543, -1.64184, 10.113055], [6.881494, 4.459775, 10.167276], [4.515542, 1.257714, 9.390596], [6.775357, 7.364759, 9.422014], [4.593917, 4.039474, 8.535094], [6.900804, -0.384089, 9.003931], [4.381553, 6.950685, 7.76092], [6.883201, 2.38227, 8.163785], [4.587694, -0.781585, 7.421555], [6.921798, 5.302593, 7.397967], [4.638079, 1.942465, 6.453338], [6.514951, 8.132282, 6.733823], [4.817346, 4.896645, 5.834924], [7.202155, 0.403506, 6.106702], [3.544387, 8.410498, 5.093561], [6.800584, 3.091261, 5.443688]]}, "relaxed_by_dft_angstrom": {"symbols": ["Ti", "Ti", "Ti", "Ti", "Sc", "Ti", "Ti", "Ti", "Ti", "Ti", "Ti", "Ti", "Ti", "Ti", "Ti", "Ti", "Ti", "Ti", "Ti", "Ti", "Ti", "Ti", "Ti", "Ti", "Ti", "Ti", "Ti", "Ti", "Ti", "Ti", "Ti", "Ti", "Ti", "Ti", "Ti", "Ti", "Ti", "Ti", "Ti", "Ti", "Ti", "Ti", "Ti", "Ti", "Ti", "Ti", "Ti", "Ti", "Ti", "Ti", "Ti", "Ti", "Ti", "Ti", "Ti", "Ti", "Ti", "Ti", "Ti", "Ti", "Ti", "Ti", "Ti", "Ti", "Ti", "Ti", "Ti", "Ti", "Ti", "Ti", "Ti", "Ti", "Ti", "Ti", "Ti", "Ti", "Ti", "Ti", "Ti", "Ti", "Ti", "Ti", "Ti", "Ti", "Ti", "Ti", "Ti", "Ti", "Ti", "Ti", "Ti", "Ti", "Ti", "Ti", "Ti", "Ti", "Ti", "Ti", "Ti", "Ti", "Ti", "Ti", "Ti", "Ti", "Ti", "Ti", "Ti", "Ti", "Ti", "Ti", "Ti", "Ti"], "cell": [[9.2738, 0.0, 0.0], [0.0, 10.582654, 0.0], [2.086605, -4.938572, 19.524311]], "positions": [[8.287255, 0.000639, 15.127344], [10.566582, 6.096064, 14.855771], [7.602005, 2.792329, 15.859443], [10.339836, -1.590615, 15.548887], [8.010529, 5.674431, 16.332135], [10.253291, 1.176166, 16.420218], [7.948312, -2.000353, 17.207807], [10.130895, 4.025159, 16.908518], [7.913299, 0.764697, 18.005214], [10.300773, -3.670816, 17.697654], [7.84458, 3.654579, 18.589193], [10.232854, -0.8774, 18.401797], [7.94151, -4.081177, 19.329189], [10.222934, 2.040598, 19.100725], [1.177093, 3.666062, 0.479502], [3.446144, 9.794291, 0.264561], [1.176699, 6.59009, 1.170676], [3.5559, 2.058817, 1.005796], [1.10758, 9.393897, 1.906466], [3.48654, 4.942859, 1.578917], [1.294072, 1.6435, 2.679133], [3.446742, 7.750924, 2.368533], [1.149354, 4.520421, 3.147702], [3.401407, 0.032309, 3.112033], [1.048777, 7.263676, 4.033097], [3.783957, 2.85109, 3.723759], [0.899353, -0.399512, 4.647237], [3.126625, 5.718487, 4.433693], [9.234111, 2.63821, 14.133356], [3.212396, -2.68776, 14.455007], [8.894178, 5.314701, 13.353868], [1.927224, 0.798899, 13.729648], [9.517338, -2.405459, 12.808137], [2.126973, 3.734475, 13.088087], [9.101054, 0.416977, 12.157965], [2.175683, 6.504, 12.113348], [9.138111, 3.316825, 11.383584], [2.358683, -1.226625, 11.765937], [9.125415, 6.107491, 10.517651], [2.161229, 1.667388, 11.014571], [9.246565, -1.646594, 10.105985], [2.240315, 4.446383, 10.170348], [9.144871, 1.255628, 9.390777], [2.150399, 7.357993, 9.421949], [9.232059, 4.03949, 8.528039], [2.262382, -0.386443, 9.00476], [9.025147, 6.953037, 7.760798], [2.247614, 2.377361, 8.163204], [9.221286, -0.77393, 7.418171], [2.287473, 5.300298, 7.398327], [9.274588, 1.950374, 6.451572], [1.886133, 8.133667, 6.740879], [9.456492, 4.902999, 5.83112], [2.569493, 0.405954, 6.104514], [8.182254, 8.413009, 5.094827], [2.160805, 3.092072, 5.441021], [3.620556, -0.006173, 15.141576], [5.741128, 6.176175, 14.887755], [2.976112, 2.855515, 15.838307], [5.703518, -1.556978, 15.535258], [3.347238, 5.672183, 16.481305], [5.606918, 1.169819, 16.427167], [3.323124, -2.036594, 17.203212], [5.44981, 4.044326, 16.915056], [3.275959, 0.773394, 18.00028], [5.632634, -3.676385, 17.687141], [3.210129, 3.659506, 18.581177], [5.58303, -0.870784, 18.416547], [3.310135, -4.080564, 19.325725], [5.586729, 2.044759, 19.09988], [5.819117, 3.66895, 0.476622], [8.094508, 9.794608, 0.252799], [5.811253, 6.59019, 1.174341], [8.195829, 2.051162, 1.006306], [5.747883, 9.395434, 1.90299], [8.124237, 4.942528, 1.575634], [5.930642, 1.645964, 2.679587], [8.083595, 7.747716, 2.365779], [5.787535, 4.519406, 3.147613], [8.037225, 0.033103, 3.112117], [5.685269, 7.266503, 4.032346], [8.419709, 2.851509, 3.721364], [5.535844, -0.39922, 4.647421], [7.762504, 5.719415, 4.43343], [4.615704, 2.632387, 14.136886], [7.81713, -2.630483, 14.389007], [4.181441, 5.31551, 13.417783], [6.571622, 0.80214, 13.729409], [4.865454, -2.410635, 12.802215], [6.75829, 3.787501, 13.12146], [4.458913, 0.417185, 12.172681], [6.814209, 6.50991, 12.126213], [4.508314, 3.331398, 11.394099], [6.998984, -1.227493, 11.762179], [4.489075, 6.101808, 10.525671], [6.789025, 1.674784, 11.030534], [4.6044, -1.641707, 10.111473], [6.879737, 4.457243, 10.174583], [4.512054, 1.258541, 9.392284], [6.778843, 7.362887, 9.427328], [4.594749, 4.041524, 8.535117], [6.897803, -0.383322, 9.009065], [4.390199, 6.952387, 7.759676], [6.883529, 2.381225, 8.168976], [4.585802, -0.774272, 7.421096], [6.923856, 5.301717, 7.401016], [4.638723, 1.951613, 6.453995], [6.523876, 8.134539, 6.741044], [4.820148, 4.900676, 5.833101], [7.204227, 0.406023, 6.10794], [3.546462, 8.411292, 5.098236], [6.798599, 3.093016, 5.442968]]}}, {"cell": "clean (10-11) twin boundary", "k_mesh": [4, 6, 1], "energy_eV": -210366.14538684112, "stress_GPa": [[1.9174, 0.0083, -0.1148], [0.0083, -0.379, 0.297], [-0.1148, 0.297, -0.4918]], "total_site_moment_bohr_magnetons": 0.0, "start_made_by": "relaxation in the learned potential PET-MAD", "start_angstrom": {"symbols": ["Ti", "Ti", "Ti", "Ti", "Ti", "Ti", "Ti", "Ti", "Ti", "Ti", "Ti", "Ti", "Ti", "Ti", "Ti", "Ti", "Ti", "Ti", "Ti", "Ti", "Ti", "Ti", "Ti", "Ti", "Ti", "Ti", "Ti", "Ti", "Ti", "Ti", "Ti", "Ti", "Ti", "Ti", "Ti", "Ti", "Ti", "Ti", "Ti", "Ti", "Ti", "Ti", "Ti", "Ti", "Ti", "Ti", "Ti", "Ti", "Ti", "Ti", "Ti", "Ti", "Ti", "Ti", "Ti", "Ti", "Ti", "Ti", "Ti", "Ti", "Ti", "Ti", "Ti", "Ti", "Ti", "Ti", "Ti", "Ti", "Ti", "Ti", "Ti", "Ti", "Ti", "Ti", "Ti", "Ti", "Ti", "Ti", "Ti", "Ti", "Ti", "Ti", "Ti", "Ti"], "cell": [[8.8053, -0.0, 0.0], [-1.46755, 5.287906, 0.0], [-0.073378, 0.969449, 31.313173]], "positions": [[3.486124, 5.436102, 23.640529], [3.490704, 1.723911, 25.576501], [2.013436, 4.234139, 25.853377], [0.542851, 2.951038, 27.968863], [3.483304, 5.728514, 27.950425], [2.016021, 4.259084, 30.094539], [0.551189, 1.717879, 30.318815], [3.560421, 4.540173, 1.024664], [2.095589, 1.998968, 1.24894], [0.628306, 0.529538, 3.393053], [3.568759, 3.307015, 3.374616], [2.098174, 2.023913, 5.490102], [3.556006, 4.534141, 5.766978], [0.625486, 0.82195, 7.702949], [2.029194, 2.969499, 23.308551], [0.556047, 1.35005, 21.420337], [3.504996, 4.187497, 21.060325], [2.030999, 2.549173, 19.199311], [2.048123, 5.394744, 18.825165], [3.50841, 3.748591, 16.974285], [2.059592, 1.309107, 16.595718], [2.052018, 4.948945, 14.74776], [0.6032, 2.509461, 14.369194], [2.063487, 0.863308, 12.518314], [2.080611, 3.708879, 12.144168], [0.606614, 2.070555, 10.283154], [3.555563, 4.908002, 9.923141], [2.082416, 3.288553, 8.034928], [6.421224, 5.436102, 23.640529], [6.425804, 1.723911, 25.576501], [4.948536, 4.234139, 25.853377], [3.477951, 2.951038, 27.968863], [6.418404, 5.728514, 27.950425], [4.951121, 4.259084, 30.094539], [3.486289, 1.717879, 30.318815], [6.495521, 4.540173, 1.024664], [5.030689, 1.998968, 1.24894], [3.563406, 0.529538, 3.393053], [6.503859, 3.307015, 3.374616], [5.033274, 2.023913, 5.490102], [6.491106, 4.534141, 5.766978], [3.560586, 0.82195, 7.702949], [4.964294, 2.969499, 23.308551], [3.491147, 1.35005, 21.420337], [6.440096, 4.187497, 21.060325], [4.966099, 2.549173, 19.199311], [4.983223, 5.394744, 18.825165], [6.44351, 3.748591, 16.974285], [4.994692, 1.309107, 16.595718], [4.987118, 4.948945, 14.74776], [3.5383, 2.509461, 14.369194], [4.998587, 0.863308, 12.518314], [5.015711, 3.708879, 12.144168], [3.541714, 2.070555, 10.283154], [6.490663, 4.908002, 9.923141], [5.017516, 3.288553, 8.034928], [0.551024, 5.436102, 23.640529], [0.555604, 1.723911, 25.576501], [-0.921664, 4.234139, 25.853377], [6.413051, 2.951038, 27.968863], [0.548204, 5.728514, 27.950425], [-0.919079, 4.259084, 30.094539], [6.421389, 1.717879, 30.318815], [0.625321, 4.540173, 1.024664], [7.965789, 1.998968, 1.24894], [6.498506, 0.529538, 3.393053], [0.633659, 3.307015, 3.374616], [7.968374, 2.023913, 5.490102], [0.620906, 4.534141, 5.766978], [6.495686, 0.82195, 7.702949], [7.899394, 2.969499, 23.308551], [6.426247, 1.35005, 21.420337], [0.569896, 4.187497, 21.060325], [7.901199, 2.549173, 19.199311], [-0.886977, 5.394744, 18.825165], [0.57331, 3.748591, 16.974285], [7.929792, 1.309107, 16.595718], [-0.883082, 4.948945, 14.74776], [6.4734, 2.509461, 14.369194], [7.933687, 0.863308, 12.518314], [-0.854489, 3.708879, 12.144168], [6.476814, 2.070555, 10.283154], [0.620463, 4.908002, 9.923141], [-0.852684, 3.288553, 8.034928]]}, "relaxed_by_dft_angstrom": {"symbols": ["Ti", "Ti", "Ti", "Ti", "Ti", "Ti", "Ti", "Ti", "Ti", "Ti", "Ti", "Ti", "Ti", "Ti", "Ti", "Ti", "Ti", "Ti", "Ti", "Ti", "Ti", "Ti", "Ti", "Ti", "Ti", "Ti", "Ti", "Ti", "Ti", "Ti", "Ti", "Ti", "Ti", "Ti", "Ti", "Ti", "Ti", "Ti", "Ti", "Ti", "Ti", "Ti", "Ti", "Ti", "Ti", "Ti", "Ti", "Ti", "Ti", "Ti", "Ti", "Ti", "Ti", "Ti", "Ti", "Ti", "Ti", "Ti", "Ti", "Ti", "Ti", "Ti", "Ti", "Ti", "Ti", "Ti", "Ti", "Ti", "Ti", "Ti", "Ti", "Ti", "Ti", "Ti", "Ti", "Ti", "Ti", "Ti", "Ti", "Ti", "Ti", "Ti", "Ti", "Ti"], "cell": [[8.8053, 0.0, 0.0], [-1.46755, 5.287906, 0.0], [-0.073378, 0.969449, 31.313173]], "positions": [[3.495286, 5.414456, 23.63594], [3.494652, 1.707471, 25.536297], [2.023453, 4.215751, 25.852533], [0.554068, 2.956346, 27.962268], [3.489871, 5.748814, 27.931642], [2.02027, 4.261156, 30.074581], [0.552258, 1.728696, 30.354635], [3.559352, 4.529356, 0.988843], [2.09134, 1.996896, 1.268897], [0.621739, 0.509238, 3.411836], [3.557542, 3.301706, 3.381211], [2.088157, 2.042301, 5.490946], [3.552058, 4.550581, 5.807181], [0.616324, 0.843596, 7.707539], [2.031868, 2.946477, 23.2965], [0.565775, 1.336462, 21.414758], [3.506016, 4.17412, 21.056302], [2.039961, 2.541914, 19.194436], [2.046486, 5.387071, 18.822816], [3.515363, 3.746804, 16.9704], [2.055124, 1.305577, 16.597514], [2.056486, 4.952475, 14.745965], [0.596247, 2.511248, 14.373079], [2.065124, 0.870981, 12.520663], [2.071649, 3.716138, 12.149042], [0.605594, 2.083932, 10.287177], [3.545835, 4.92159, 9.92872], [2.079742, 3.311575, 8.046978], [6.430386, 5.414456, 23.63594], [6.429752, 1.707471, 25.536297], [4.958553, 4.215751, 25.852533], [3.489168, 2.956346, 27.962268], [6.424971, 5.748814, 27.931642], [4.95537, 4.261156, 30.074581], [3.487358, 1.728696, 30.354635], [6.494452, 4.529356, 0.988843], [5.02644, 1.996896, 1.268897], [3.556839, 0.509238, 3.411836], [6.492642, 3.301706, 3.381211], [5.023257, 2.042301, 5.490946], [6.487158, 4.550581, 5.807181], [3.551424, 0.843596, 7.707539], [4.966968, 2.946477, 23.2965], [3.500875, 1.336462, 21.414758], [6.441116, 4.17412, 21.056302], [4.975061, 2.541914, 19.194436], [4.981586, 5.387071, 18.822816], [6.450463, 3.746804, 16.9704], [4.990224, 1.305577, 16.597514], [4.991586, 4.952475, 14.745965], [3.531347, 2.511248, 14.373079], [5.000224, 0.870981, 12.520663], [5.006749, 3.716138, 12.149042], [3.540694, 2.083932, 10.287177], [6.480935, 4.92159, 9.92872], [5.014842, 3.311575, 8.046978], [0.560186, 5.414456, 23.63594], [0.559552, 1.707471, 25.536297], [-0.911647, 4.215751, 25.852533], [6.424268, 2.956346, 27.962268], [0.554771, 5.748814, 27.931642], [-0.91483, 4.261156, 30.074581], [6.422458, 1.728696, 30.354635], [0.624252, 4.529356, 0.988843], [7.96154, 1.996896, 1.268897], [6.491939, 0.509238, 3.411836], [0.622442, 3.301706, 3.381211], [7.958357, 2.042301, 5.490946], [0.616958, 4.550581, 5.807181], [6.486524, 0.843596, 7.707539], [7.902068, 2.946477, 23.2965], [6.435975, 1.336462, 21.414758], [0.570916, 4.17412, 21.056302], [7.910161, 2.541914, 19.194436], [-0.888614, 5.387071, 18.822816], [0.580263, 3.746804, 16.9704], [7.925324, 1.305577, 16.597514], [-0.878614, 4.952475, 14.745965], [6.466447, 2.511248, 14.373079], [7.935324, 0.870981, 12.520663], [-0.863451, 3.716138, 12.149042], [6.475794, 2.083932, 10.287177], [0.610735, 4.92159, 9.92872], [-0.855358, 3.311575, 8.046978]]}}, {"cell": "(10-11) twin boundary with one Sc", "site": "in place of one Ti, 0.0 Å from site 1, with like sites only 2.94 Å apart, 13 neighbours at 2.84–3.15 Å and the next at 4.05", "energy_from_the_grain_eV": -0.164, "k_mesh": [4, 6, 1], "energy_eV": -210002.25793642303, "stress_GPa": [[1.2298, 0.0134, -0.1137], [0.0134, -0.7971, 0.2963], [-0.1137, 0.2963, -0.8294]], "total_site_moment_bohr_magnetons": 0.0, "start_made_by": "relaxation in the learned potential PET-MAD", "start_angstrom": {"symbols": ["Ti", "Ti", "Ti", "Ti", "Ti", "Ti", "Ti", "Ti", "Ti", "Ti", "Ti", "Ti", "Ti", "Ti", "Ti", "Ti", "Ti", "Ti", "Ti", "Ti", "Ti", "Ti", "Ti", "Ti", "Ti", "Ti", "Ti", "Ti", "Ti", "Ti", "Ti", "Ti", "Ti", "Ti", "Ti", "Ti", "Ti", "Ti", "Ti", "Ti", "Ti", "Ti", "Ti", "Ti", "Ti", "Ti", "Ti", "Ti", "Ti", "Ti", "Ti", "Ti", "Ti", "Ti", "Ti", "Ti", "Ti", "Ti", "Ti", "Ti", "Sc", "Ti", "Ti", "Ti", "Ti", "Ti", "Ti", "Ti", "Ti", "Ti", "Ti", "Ti", "Ti", "Ti", "Ti", "Ti", "Ti", "Ti", "Ti", "Ti", "Ti", "Ti", "Ti", "Ti"], "cell": [[8.8053, 0.0, 0.0], [-1.46755, 5.287906, 0.0], [-0.073378, 0.969449, 31.313173]], "positions": [[3.501927, 5.413227, 23.610045], [3.520503, 1.713242, 25.493513], [2.058194, 4.174988, 25.837405], [0.497177, 2.937617, 27.963845], [3.549259, 5.766733, 27.935893], [2.056292, 4.216641, 30.099193], [0.52672, 1.764975, 30.418121], [3.567926, 4.53302, 1.031592], [2.103114, 1.988859, 1.311191], [0.627558, 0.508119, 3.442876], [3.56089, 3.299826, 3.411562], [2.090355, 2.042772, 5.510105], [3.555337, 4.547932, 5.832848], [0.620735, 0.844532, 7.724894], [2.04149, 2.94144, 23.269389], [0.570953, 1.331602, 21.404527], [3.511139, 4.170109, 21.034477], [2.041978, 2.537487, 19.187674], [2.048535, 5.384379, 18.811694], [3.515137, 3.744378, 16.96388], [2.057133, 1.304703, 16.591433], [2.056329, 4.950881, 14.746339], [0.598687, 2.511307, 14.372054], [2.066388, 0.869751, 12.52746], [2.074072, 3.717125, 12.15353], [0.607083, 2.08341, 10.300462], [3.547864, 4.923576, 9.939867], [2.08203, 3.310572, 8.065165], [6.426399, 5.41931, 23.597564], [6.435512, 1.707953, 25.532796], [4.961149, 4.220175, 25.823251], [3.534157, 3.016296, 27.970615], [6.371665, 5.75397, 27.936617], [4.958425, 4.267776, 30.118062], [3.520939, 1.733228, 30.408825], [6.496577, 4.533957, 1.040432], [5.036459, 1.997452, 1.300419], [3.567244, 0.506365, 3.441497], [6.489423, 3.306175, 3.420917], [5.024845, 2.041132, 5.518138], [6.490543, 4.549001, 5.840092], [3.553802, 0.843968, 7.724987], [4.977621, 2.945687, 23.272127], [3.505064, 1.33049, 21.404229], [6.439745, 4.176943, 21.025056], [4.974456, 2.538403, 19.178643], [4.981395, 5.386918, 18.801976], [6.452903, 3.742986, 16.965726], [4.990093, 1.305508, 16.58701], [4.993211, 4.949606, 14.74732], [3.532263, 2.511581, 14.37088], [5.001722, 0.869581, 12.528794], [5.009073, 3.717228, 12.153025], [3.541503, 2.083314, 10.300145], [6.484262, 4.922746, 9.938505], [5.016191, 3.310044, 8.069211], [0.563436, 5.395924, 23.642666], [0.535393, 1.744808, 25.475336], [-0.948507, 4.212246, 25.801396], [6.432535, 2.995599, 27.970157], [0.556347, 5.784846, 27.934911], [-0.949931, 4.256286, 30.136484], [6.428256, 1.731136, 30.372236], [0.627823, 4.510689, 0.989706], [7.953023, 1.998147, 1.311666], [6.493746, 0.510758, 3.450326], [0.623255, 3.306832, 3.405225], [7.963929, 2.04212, 5.512396], [0.61904, 4.550303, 5.827726], [6.48862, 0.845076, 7.725197], [7.890749, 2.951106, 23.2601], [6.433822, 1.335624, 21.386412], [0.574736, 4.172487, 21.040001], [7.914912, 2.537822, 19.18519], [-0.88495, 5.386461, 18.810356], [0.58213, 3.744368, 16.966121], [7.927711, 1.30573, 16.589872], [-0.877111, 4.950726, 14.747658], [6.46888, 2.511656, 14.371195], [7.936541, 0.869446, 12.527551], [-0.861171, 3.716608, 12.153927], [6.478369, 2.083155, 10.300804], [0.613316, 4.92233, 9.939557], [-0.851859, 3.310567, 8.065903]]}, "relaxed_by_dft_angstrom": {"symbols": ["Ti", "Ti", "Ti", "Ti", "Ti", "Ti", "Ti", "Ti", "Ti", "Ti", "Ti", "Ti", "Ti", "Ti", "Ti", "Ti", "Ti", "Ti", "Ti", "Ti", "Ti", "Ti", "Ti", "Ti", "Ti", "Ti", "Ti", "Ti", "Ti", "Ti", "Ti", "Ti", "Ti", "Ti", "Ti", "Ti", "Ti", "Ti", "Ti", "Ti", "Ti", "Ti", "Ti", "Ti", "Ti", "Ti", "Ti", "Ti", "Ti", "Ti", "Ti", "Ti", "Ti", "Ti", "Ti", "Ti", "Ti", "Ti", "Ti", "Ti", "Sc", "Ti", "Ti", "Ti", "Ti", "Ti", "Ti", "Ti", "Ti", "Ti", "Ti", "Ti", "Ti", "Ti", "Ti", "Ti", "Ti", "Ti", "Ti", "Ti", "Ti", "Ti", "Ti", "Ti"], "cell": [[8.8053, 0.0, 0.0], [-1.46755, 5.287906, 0.0], [-0.073378, 0.969449, 31.313173]], "positions": [[3.501074, 5.408323, 23.613807], [3.522237, 1.70898, 25.510466], [2.069053, 4.17674, 25.840702], [0.51609, 2.917951, 27.962811], [3.524623, 5.769698, 27.93031], [2.069345, 4.221905, 30.101589], [0.526169, 1.772484, 30.394479], [3.560649, 4.526424, 1.024288], [2.097984, 1.987664, 1.300005], [0.621536, 0.515065, 3.437821], [3.560109, 3.302442, 3.405582], [2.087254, 2.050016, 5.502793], [3.551677, 4.555331, 5.82753], [0.616233, 0.851163, 7.718636], [2.041959, 2.935464, 23.282405], [0.571732, 1.330875, 21.402926], [3.513581, 4.161698, 21.041724], [2.041649, 2.535859, 19.192011], [2.050105, 5.38161, 18.818629], [3.518352, 3.743999, 16.969335], [2.058445, 1.304155, 16.596204], [2.057115, 4.952629, 14.746702], [0.596848, 2.512181, 14.37393], [2.065366, 0.874276, 12.525722], [2.071051, 3.720478, 12.153507], [0.604311, 2.08949, 10.297007], [3.544291, 4.928874, 9.937394], [2.078072, 3.317892, 8.059762], [6.442326, 5.408995, 23.61011], [6.440301, 1.707328, 25.526849], [4.961665, 4.207379, 25.843489], [3.527389, 2.998869, 27.96878], [6.393877, 5.751998, 27.93612], [4.956699, 4.256269, 30.097156], [3.518754, 1.733475, 30.389932], [6.503193, 4.530417, 1.027281], [5.031649, 2.003812, 1.289931], [3.562994, 0.51233, 3.43466], [6.488721, 3.309808, 3.408467], [5.021595, 2.048637, 5.511382], [6.485376, 4.557853, 5.830286], [3.549634, 0.850683, 7.719592], [4.978577, 2.946641, 23.286708], [3.513146, 1.326763, 21.410031], [6.443064, 4.16829, 21.0381], [4.979449, 2.537437, 19.182872], [4.984671, 5.38339, 18.81354], [6.453253, 3.744037, 16.969262], [4.991365, 1.302818, 16.591748], [4.994461, 4.952386, 14.747798], [3.531108, 2.513098, 14.374178], [5.000096, 0.874268, 12.527219], [5.0059, 3.720578, 12.153143], [3.539138, 2.089319, 10.297415], [6.480664, 4.928701, 9.936442], [5.012844, 3.318657, 8.063549], [0.559953, 5.391888, 23.649451], [0.539769, 1.745655, 25.504222], [-0.946062, 4.207148, 25.80556], [6.436471, 2.969211, 27.970184], [0.562755, 5.757906, 27.948221], [-0.954128, 4.258007, 30.13524], [6.428694, 1.731969, 30.379645], [0.624959, 4.50527, 0.97999], [7.952319, 1.99963, 1.303844], [6.486535, 0.517327, 3.439349], [0.62351, 3.314652, 3.395987], [7.958854, 2.051246, 5.502396], [0.61652, 4.556292, 5.82252], [6.484925, 0.852111, 7.720324], [7.898776, 2.941464, 23.272754], [6.434398, 1.328291, 21.40135], [0.577236, 4.173441, 21.052326], [7.918856, 2.5369, 19.193064], [-0.883472, 5.381812, 18.815877], [0.585339, 3.744201, 16.967087], [7.927566, 1.304902, 16.595546], [-0.876561, 4.952473, 14.749173], [6.467639, 2.512831, 14.374002], [7.935603, 0.874109, 12.525892], [-0.863858, 3.720604, 12.154526], [6.475539, 2.089681, 10.298537], [0.609352, 4.928339, 9.937089], [-0.855819, 3.31859, 8.059694]]}}, {"cell": "(10-11) twin boundary with one Sc", "site": "in place of one Ti, 0.0 Å from site 4, with like sites only 2.94 Å apart, 12 neighbours at 2.79–3.14 Å and the next at 4.00", "energy_from_the_grain_eV": -0.013, "k_mesh": [4, 6, 1], "energy_eV": -210002.10598536272, "stress_GPa": [[1.3555, 0.0079, -0.1113], [0.0079, -0.7688, 0.3261], [-0.1113, 0.3261, -0.8786]], "total_site_moment_bohr_magnetons": 0.0, "start_made_by": "relaxation in the learned potential PET-MAD", "start_angstrom": {"symbols": ["Ti", "Ti", "Ti", "Ti", "Ti", "Ti", "Ti", "Ti", "Ti", "Ti", "Ti", "Ti", "Ti", "Ti", "Ti", "Ti", "Ti", "Ti", "Ti", "Ti", "Ti", "Ti", "Ti", "Ti", "Ti", "Ti", "Ti", "Ti", "Ti", "Sc", "Ti", "Ti", "Ti", "Ti", "Ti", "Ti", "Ti", "Ti", "Ti", "Ti", "Ti", "Ti", "Ti", "Ti", "Ti", "Ti", "Ti", "Ti", "Ti", "Ti", "Ti", "Ti", "Ti", "Ti", "Ti", "Ti", "Ti", "Ti", "Ti", "Ti", "Ti", "Ti", "Ti", "Ti", "Ti", "Ti", "Ti", "Ti", "Ti", "Ti", "Ti", "Ti", "Ti", "Ti", "Ti", "Ti", "Ti", "Ti", "Ti", "Ti", "Ti", "Ti", "Ti", "Ti"], "cell": [[8.8053, 0.0, 0.0], [-1.46755, 5.287906, 0.0], [-0.073378, 0.969449, 31.313173]], "positions": [[3.448575, 5.403555, 23.578083], [3.446335, 1.708448, 25.538501], [2.039313, 4.243484, 25.850476], [0.548263, 2.962759, 27.969682], [3.475243, 5.748837, 27.991897], [2.022607, 4.257297, 30.10864], [0.550902, 1.733124, 30.376514], [3.558757, 4.530651, 1.01929], [2.093117, 1.996809, 1.298594], [0.628053, 0.512502, 3.439463], [3.55599, 3.305932, 3.404362], [2.090681, 2.045401, 5.50897], [3.555144, 4.551731, 5.826191], [0.619455, 0.84675, 7.719032], [2.035203, 2.938211, 23.281816], [0.569173, 1.334319, 21.380908], [3.498671, 4.176035, 21.021791], [2.037751, 2.541002, 19.16748], [2.04516, 5.388846, 18.791554], [3.519986, 3.745013, 16.959862], [2.05622, 1.30625, 16.577148], [2.058905, 4.951094, 14.740939], [0.597227, 2.512382, 14.362483], [2.067465, 0.870499, 12.522356], [2.074707, 3.718465, 12.147002], [0.607638, 2.08507, 10.294845], [3.548607, 4.924574, 9.93416], [2.082683, 3.312735, 8.060803], [6.480221, 5.37315, 23.608737], [6.436132, 1.690848, 25.535016], [4.919185, 4.17172, 25.886028], [3.478859, 2.958985, 27.973451], [6.450266, 5.735587, 27.977515], [4.963242, 4.259363, 30.109246], [3.492014, 1.728224, 30.38312], [6.500363, 4.534792, 1.027054], [5.028052, 1.998852, 1.302441], [3.561778, 0.511961, 3.437551], [6.491333, 3.306189, 3.409096], [5.025923, 2.044358, 5.50856], [6.489638, 4.551764, 5.829997], [3.554212, 0.846399, 7.719161], [4.94532, 2.983267, 23.253618], [3.504639, 1.340154, 21.374723], [6.446853, 4.167039, 21.02801], [4.978472, 2.538461, 19.178892], [4.984538, 5.387091, 18.809343], [6.451205, 3.743719, 16.962573], [4.994247, 1.306077, 16.583355], [4.99408, 4.951076, 14.740238], [3.534293, 2.512814, 14.364381], [5.002603, 0.870953, 12.522163], [5.009879, 3.718478, 12.147548], [3.542823, 2.084443, 10.294508], [6.483512, 4.924357, 9.932349], [5.016471, 3.312568, 8.06028], [0.561092, 5.409331, 23.615984], [0.60897, 1.721149, 25.535257], [-0.886152, 4.263079, 25.852282], [6.436738, 2.981309, 28.050393], [0.558804, 5.746753, 27.987247], [-0.915595, 4.264687, 30.119013], [6.428555, 1.730881, 30.401443], [0.628719, 4.533838, 1.017509], [7.96753, 2.000427, 1.306386], [6.496333, 0.511611, 3.436212], [0.623312, 3.30776, 3.404716], [7.960289, 2.04444, 5.507424], [0.619424, 4.552196, 5.82688], [6.488263, 0.846931, 7.719277], [7.927635, 2.948667, 23.251699], [6.434554, 1.317453, 21.426793], [0.580233, 4.175755, 21.033287], [7.915243, 2.53633, 19.183629], [-0.883, 5.3832, 18.798894], [0.580184, 3.743798, 16.953816], [7.926707, 1.304589, 16.586694], [-0.878875, 4.951737, 14.740012], [6.469987, 2.511978, 14.367215], [7.936472, 0.871123, 12.519958], [-0.861672, 3.718284, 12.147057], [6.478025, 2.08491, 10.293494], [0.613081, 4.924475, 9.933547], [-0.852362, 3.312691, 8.060053]]}, "relaxed_by_dft_angstrom": {"symbols": ["Ti", "Ti", "Ti", "Ti", "Ti", "Ti", "Ti", "Ti", "Ti", "Ti", "Ti", "Ti", "Ti", "Ti", "Ti", "Ti", "Ti", "Ti", "Ti", "Ti", "Ti", "Ti", "Ti", "Ti", "Ti", "Ti", "Ti", "Ti", "Ti", "Sc", "Ti", "Ti", "Ti", "Ti", "Ti", "Ti", "Ti", "Ti", "Ti", "Ti", "Ti", "Ti", "Ti", "Ti", "Ti", "Ti", "Ti", "Ti", "Ti", "Ti", "Ti", "Ti", "Ti", "Ti", "Ti", "Ti", "Ti", "Ti", "Ti", "Ti", "Ti", "Ti", "Ti", "Ti", "Ti", "Ti", "Ti", "Ti", "Ti", "Ti", "Ti", "Ti", "Ti", "Ti", "Ti", "Ti", "Ti", "Ti", "Ti", "Ti", "Ti", "Ti", "Ti", "Ti"], "cell": [[8.8053, 0.0, 0.0], [-1.46755, 5.287906, 0.0], [-0.073378, 0.969449, 31.313173]], "positions": [[3.446777, 5.41631, 23.575994], [3.457288, 1.707488, 25.534251], [2.04978, 4.229667, 25.855531], [0.556346, 2.954288, 27.974281], [3.480898, 5.734416, 28.018514], [2.016973, 4.256802, 30.104923], [0.552958, 1.722222, 30.371458], [3.55868, 4.527234, 1.007337], [2.087769, 1.999255, 1.291148], [0.621819, 0.517646, 3.433464], [3.557485, 3.307584, 3.397424], [2.087773, 2.051223, 5.503182], [3.551689, 4.557547, 5.820329], [0.615424, 0.853027, 7.714653], [2.039304, 2.932379, 23.28564], [0.570689, 1.335239, 21.380589], [3.503457, 4.168934, 21.027306], [2.036342, 2.537432, 19.180066], [2.047189, 5.383424, 18.804682], [3.524062, 3.745392, 16.967066], [2.058252, 1.306295, 16.58602], [2.057231, 4.953009, 14.741982], [0.595586, 2.512196, 14.364581], [2.066729, 0.87499, 12.520566], [2.072061, 3.721693, 12.148036], [0.604159, 2.090989, 10.293331], [3.54491, 4.930231, 9.932983], [2.078823, 3.320045, 8.056789], [6.498304, 5.387766, 23.605067], [6.441072, 1.683511, 25.551118], [4.91959, 4.169896, 25.90381], [3.477808, 2.944149, 27.970256], [6.447187, 5.722337, 27.98586], [4.966663, 4.248341, 30.097927], [3.484739, 1.727606, 30.377964], [6.50046, 4.529252, 1.016305], [5.026142, 1.997388, 1.289269], [3.557206, 0.516483, 3.43092], [6.492137, 3.307481, 3.401162], [5.022676, 2.050587, 5.502283], [6.485626, 4.557412, 5.822693], [3.550307, 0.852296, 7.71444], [4.9505, 2.997553, 23.282349], [3.520702, 1.340105, 21.390705], [6.448337, 4.162431, 21.03505], [4.980931, 2.540184, 19.174825], [4.987599, 5.390243, 18.819235], [6.449621, 3.743642, 16.96536], [4.993611, 1.303091, 16.586212], [4.99587, 4.953311, 14.739451], [3.531725, 2.514567, 14.369478], [5.000428, 0.875503, 12.522436], [5.005951, 3.721193, 12.14753], [3.539546, 2.090749, 10.291793], [6.480037, 4.930167, 9.9311], [5.012572, 3.319755, 8.056214], [0.560433, 5.397471, 23.63066], [0.60348, 1.735654, 25.534333], [-0.887393, 4.255032, 25.845257], [6.444399, 2.960803, 28.030122], [0.55491, 5.732231, 27.982419], [-0.912684, 4.253596, 30.113516], [6.430342, 1.718536, 30.387057], [0.626732, 4.53359, 1.012826], [7.966472, 1.996298, 1.295885], [6.49076, 0.515962, 3.427068], [0.62209, 3.308996, 3.398761], [7.956489, 2.050711, 5.50203], [0.615819, 4.557488, 5.82191], [6.484699, 0.852684, 7.715145], [7.932259, 2.943685, 23.261825], [6.430097, 1.317511, 21.42976], [0.584968, 4.182142, 21.046713], [7.924786, 2.535915, 19.189356], [-0.882067, 5.376398, 18.803929], [0.584906, 3.745308, 16.954048], [7.926374, 1.303935, 16.591602], [-0.877038, 4.953379, 14.743902], [6.468778, 2.513809, 14.369418], [7.934322, 0.875306, 12.518845], [-0.864906, 3.722309, 12.148887], [6.47518, 2.091115, 10.292121], [0.609111, 4.930067, 9.931934], [-0.85664, 3.319958, 8.055699]]}}, {"cell": "(10-11) twin boundary with one Sc", "site": "in place of one Ti, 0.0 Å from site 8, with like sites only 2.88 Å apart, 12 neighbours at 2.87–3.02 Å and the next at 4.06", "energy_from_the_grain_eV": -0.006, "k_mesh": [4, 6, 1], "energy_eV": -210002.09821930467, "stress_GPa": [[1.3944, 0.0054, -0.101], [0.0054, -0.7741, 0.3275], [-0.101, 0.3275, -0.8993]], "total_site_moment_bohr_magnetons": 0.0, "start_made_by": "relaxation in the learned potential PET-MAD", "start_angstrom": {"symbols": ["Ti", "Ti", "Ti", "Ti", "Ti", "Ti", "Ti", "Ti", "Ti", "Ti", "Ti", "Ti", "Ti", "Ti", "Ti", "Ti", "Ti", "Ti", "Ti", "Ti", "Ti", "Ti", "Ti", "Ti", "Ti", "Ti", "Ti", "Ti", "Ti", "Ti", "Ti", "Ti", "Ti", "Ti", "Ti", "Ti", "Ti", "Ti", "Ti", "Ti", "Ti", "Ti", "Ti", "Ti", "Ti", "Ti", "Ti", "Ti", "Ti", "Ti", "Ti", "Ti", "Ti", "Ti", "Ti", "Ti", "Ti", "Ti", "Ti", "Ti", "Ti", "Ti", "Ti", "Ti", "Ti", "Ti", "Ti", "Ti", "Ti", "Ti", "Sc", "Ti", "Ti", "Ti", "Ti", "Ti", "Ti", "Ti", "Ti", "Ti", "Ti", "Ti", "Ti", "Ti"], "cell": [[8.8053, 0.0, 0.0], [-1.46755, 5.287906, 0.0], [-0.073378, 0.969449, 31.313173]], "positions": [[3.515103, 5.441031, 23.638126], [3.496754, 1.703805, 25.580541], [2.010578, 4.225675, 25.858916], [0.570957, 2.947962, 27.989569], [3.49526, 5.7296, 27.97207], [2.027715, 4.244839, 30.110485], [0.554868, 1.718618, 30.388209], [3.562277, 4.522644, 1.015728], [2.097042, 1.986831, 1.297282], [0.627188, 0.50405, 3.430832], [3.557806, 3.298345, 3.399801], [2.090249, 2.04013, 5.500531], [3.554962, 4.546474, 5.821516], [0.618838, 0.844982, 7.71103], [2.077858, 2.96121, 23.304445], [0.609972, 1.316088, 21.390265], [3.507888, 4.178881, 21.044166], [2.044296, 2.550732, 19.161071], [2.053753, 5.398197, 18.799982], [3.512257, 3.755828, 16.943408], [2.057802, 1.311446, 16.57322], [2.054407, 4.956952, 14.730068], [0.596163, 2.517647, 14.361122], [2.064156, 0.874518, 12.514612], [2.072021, 3.721857, 12.137996], [0.60537, 2.086259, 10.287184], [3.547727, 4.925892, 9.92609], [2.081613, 3.31092, 8.054642], [6.389094, 5.40383, 23.664637], [6.410364, 1.69037, 25.604026], [4.963436, 4.215854, 25.853922], [3.490511, 2.94598, 27.985882], [6.423945, 5.745309, 27.968294], [4.960218, 4.251267, 30.109034], [3.496234, 1.718227, 30.37907], [6.499352, 4.521347, 1.013866], [5.028099, 1.988607, 1.295875], [3.562716, 0.503139, 3.433065], [6.492636, 3.299178, 3.399313], [5.026208, 2.039747, 5.5014], [6.489453, 4.546834, 5.821569], [3.553874, 0.844869, 7.711564], [4.925936, 2.947594, 23.306947], [3.502583, 1.347164, 21.390972], [6.418248, 4.221431, 21.018912], [4.97715, 2.557659, 19.15649], [4.972742, 5.400116, 18.79113], [6.451933, 3.753359, 16.954088], [4.987122, 1.317151, 16.567844], [4.99418, 4.957445, 14.734549], [3.531112, 2.518872, 14.353128], [5.001403, 0.874029, 12.515752], [5.008832, 3.722177, 12.13938], [3.541468, 2.085536, 10.288018], [6.483559, 4.925163, 9.925842], [5.016381, 3.310321, 8.054598], [0.594229, 5.477126, 23.629359], [0.588332, 1.664634, 25.588396], [-0.896532, 4.213526, 25.941006], [6.408844, 2.949132, 27.999653], [0.568625, 5.734409, 27.981423], [-0.913275, 4.249169, 30.096363], [6.424767, 1.719001, 30.390309], [0.629852, 4.520158, 1.008972], [7.966317, 1.989391, 1.292641], [6.497314, 0.504652, 3.430776], [0.621794, 3.299361, 3.397017], [7.961018, 2.039715, 5.500308], [0.618671, 4.546854, 5.819891], [6.488465, 0.844849, 7.71225], [7.907907, 2.953525, 23.305494], [6.399764, 1.34312, 21.359896], [0.595643, 4.188747, 21.012067], [7.908035, 2.538295, 19.201199], [-0.886185, 5.392802, 18.797643], [0.582552, 3.752217, 16.958752], [7.925961, 1.314834, 16.583605], [-0.879715, 4.957711, 14.737696], [6.469262, 2.518586, 14.358629], [7.935927, 0.874676, 12.514346], [-0.861723, 3.721423, 12.142022], [6.477307, 2.085772, 10.287781], [0.611702, 4.925431, 9.925552], [-0.854046, 3.310751, 8.052856]]}, "relaxed_by_dft_angstrom": {"symbols": ["Ti", "Ti", "Ti", "Ti", "Ti", "Ti", "Ti", "Ti", "Ti", "Ti", "Ti", "Ti", "Ti", "Ti", "Ti", "Ti", "Ti", "Ti", "Ti", "Ti", "Ti", "Ti", "Ti", "Ti", "Ti", "Ti", "Ti", "Ti", "Ti", "Ti", "Ti", "Ti", "Ti", "Ti", "Ti", "Ti", "Ti", "Ti", "Ti", "Ti", "Ti", "Ti", "Ti", "Ti", "Ti", "Ti", "Ti", "Ti", "Ti", "Ti", "Ti", "Ti", "Ti", "Ti", "Ti", "Ti", "Ti", "Ti", "Ti", "Ti", "Ti", "Ti", "Ti", "Ti", "Ti", "Ti", "Ti", "Ti", "Ti", "Ti", "Sc", "Ti", "Ti", "Ti", "Ti", "Ti", "Ti", "Ti", "Ti", "Ti", "Ti", "Ti", "Ti", "Ti"], "cell": [[8.8053, 0.0, 0.0], [-1.46755, 5.287906, 0.0], [-0.073378, 0.969449, 31.313173]], "positions": [[3.524518, 5.416759, 23.648784], [3.497889, 1.697051, 25.564728], [1.999265, 4.209011, 25.866596], [0.574543, 2.942555, 27.986616], [3.49135, 5.721, 27.952034], [2.029245, 4.249074, 30.109438], [0.551726, 1.726191, 30.379527], [3.558962, 4.52788, 1.013038], [2.094563, 1.98992, 1.292883], [0.620193, 0.513044, 3.428717], [3.557932, 3.304273, 3.396734], [2.086841, 2.04921, 5.497759], [3.55196, 4.554755, 5.819704], [0.614993, 0.851646, 7.709782], [2.077298, 2.966181, 23.295786], [0.628199, 1.315282, 21.393875], [3.517193, 4.169025, 21.048372], [2.050863, 2.546592, 19.160382], [2.061034, 5.399866, 18.810278], [3.511729, 3.751121, 16.951993], [2.058696, 1.304635, 16.578081], [2.059, 4.95929, 14.730785], [0.595125, 2.518727, 14.366966], [2.063498, 0.87861, 12.518189], [2.068549, 3.723739, 12.14044], [0.602456, 2.092042, 10.286549], [3.544561, 4.931113, 9.926812], [2.076823, 3.318951, 8.053151], [6.372975, 5.393683, 23.678063], [6.412111, 1.684284, 25.604411], [4.962204, 4.204321, 25.856234], [3.496442, 2.940998, 27.985426], [6.417806, 5.738705, 27.953669], [4.960096, 4.258227, 30.105036], [3.496624, 1.721886, 30.374031], [6.498915, 4.528013, 1.011327], [5.024311, 1.995988, 1.290411], [3.55725, 0.512086, 3.430446], [6.493208, 3.305272, 3.396038], [5.023066, 2.047608, 5.498669], [6.485069, 4.555452, 5.818606], [3.548989, 0.851778, 7.709921], [4.934674, 2.926161, 23.296551], [3.500656, 1.327167, 21.401756], [6.423669, 4.228084, 21.036785], [4.991607, 2.552384, 19.171795], [4.977154, 5.38938, 18.795466], [6.456604, 3.754118, 16.951145], [4.989678, 1.312603, 16.579173], [4.996779, 4.95924, 14.741667], [3.531736, 2.519855, 14.359741], [4.998447, 0.878288, 12.515923], [5.00524, 3.726103, 12.144354], [3.539848, 2.091761, 10.288469], [6.479028, 4.930623, 9.927078], [5.012771, 3.318504, 8.052376], [0.603767, 5.464509, 23.610567], [0.589944, 1.636393, 25.577418], [-0.886958, 4.186309, 25.953483], [6.409225, 2.948891, 28.005263], [0.568776, 5.731232, 27.980337], [-0.916406, 4.256103, 30.08664], [6.420459, 1.72363, 30.384648], [0.62908, 4.522398, 1.001518], [7.962439, 1.998132, 1.283201], [6.492738, 0.513704, 3.426331], [0.621437, 3.305662, 3.392974], [7.957172, 2.048843, 5.498635], [0.61518, 4.555432, 5.816731], [6.485313, 0.851933, 7.711784], [7.917059, 2.947622, 23.310511], [6.400474, 1.351364, 21.357687], [0.603607, 4.172537, 21.013993], [7.904195, 2.533122, 19.200932], [-0.882813, 5.387418, 18.805034], [0.591034, 3.749151, 16.965861], [7.928804, 1.31727, 16.590944], [-0.88119, 4.957693, 14.739641], [6.466535, 2.517442, 14.361316], [7.936947, 0.878855, 12.514766], [-0.863489, 3.725288, 12.144622], [6.473921, 2.091814, 10.290298], [0.608162, 4.931896, 9.928161], [-0.85689, 3.319095, 8.052114]]}}, {"cell": "clean Σ7(0001) twist boundary", "k_mesh": [5, 5, 1], "energy_eV": -210364.32520815844, "stress_GPa": [[0.4088, 0.0046, 0.0438], [0.0046, 0.4026, -0.0083], [0.0438, -0.0083, -0.0734]], "total_site_moment_bohr_magnetons": 0.0, "start_made_by": "relaxation in the learned potential PET-MAD", "start_angstrom": {"symbols": ["Ti", "Ti", "Ti", "Ti", "Ti", "Ti", "Ti", "Ti", "Ti", "Ti", "Ti", "Ti", "Ti", "Ti", "Ti", "Ti", "Ti", "Ti", "Ti", "Ti", "Ti", "Ti", "Ti", "Ti", "Ti", "Ti", "Ti", "Ti", "Ti", "Ti", "Ti", "Ti", "Ti", "Ti", "Ti", "Ti", "Ti", "Ti", "Ti", "Ti", "Ti", "Ti", "Ti", "Ti", "Ti", "Ti", "Ti", "Ti", "Ti", "Ti", "Ti", "Ti", "Ti", "Ti", "Ti", "Ti", "Ti", "Ti", "Ti", "Ti", "Ti", "Ti", "Ti", "Ti", "Ti", "Ti", "Ti", "Ti", "Ti", "Ti", "Ti", "Ti", "Ti", "Ti", "Ti", "Ti", "Ti", "Ti", "Ti", "Ti", "Ti", "Ti", "Ti", "Ti"], "cell": [[7.33775, 2.541871, 0.0], [1.46755, 7.625613, 0.0], [-0.807153, 4.109358, 27.962689]], "positions": [[0.026623, 4.550749, 22.176398], [5.825414, 6.242931, 24.492771], [1.443164, 7.153359, 22.154396], [-0.039264, 6.23098, 24.472934], [2.839313, 9.519885, 22.172895], [1.373653, 8.772107, 24.494245], [2.772875, 4.527202, 22.146873], [2.87773, 11.276286, 24.491378], [4.385766, 6.988224, 22.151148], [2.867953, 6.221687, 24.470263], [5.801226, 9.612466, 22.259482], [4.328165, 8.735731, 24.47146], [7.204472, 12.22364, 22.175711], [5.783534, 11.327519, 24.471704], [-0.05712, 4.52746, 26.816563], [8.087363, 9.731562, 1.180415], [1.414667, 7.071048, 26.822029], [0.752149, 2.10999, 1.174958], [2.874695, 9.606024, 26.821847], [2.220345, 4.650887, 1.187647], [4.339095, 12.153985, 26.8162], [3.68633, 7.198532, 1.180938], [4.343913, 7.060491, 26.81604], [3.691148, 2.105037, 1.180778], [5.809898, 9.608135, 26.809331], [5.155548, 4.652999, 1.175131], [7.278094, 12.149033, 26.82202], [6.615577, 7.187975, 1.174949], [2.20483, 8.016091, 3.504207], [8.003621, 9.708273, 5.82058], [2.246709, 2.931503, 3.525274], [0.825771, 2.035382, 5.821267], [3.702078, 5.523291, 3.525518], [2.229017, 4.646557, 5.737496], [5.16229, 8.037336, 3.526715], [3.644477, 7.270799, 5.84583], [5.152513, 2.982736, 3.5056], [5.257368, 9.73182, 5.850105], [6.65659, 5.486916, 3.502733], [5.19093, 4.739137, 5.824083], [8.069507, 8.028043, 3.524044], [6.587079, 7.105664, 5.842582], [1.187914, 5.883676, 19.805427], [6.852117, 8.249996, 17.506863], [4.00826, 4.930708, 19.802612], [2.271343, 4.645324, 17.484077], [0.864103, 8.848567, 19.831449], [6.462654, 11.196822, 17.506618], [3.422934, 7.851151, 19.801925], [1.804136, 7.528878, 17.486944], [6.150036, 6.64869, 19.827175], [4.536603, 6.490963, 17.485551], [3.073543, 10.793614, 19.823926], [-0.062819, 2.831692, 17.508059], [5.809677, 9.610839, 19.71884], [4.107738, 9.386911, 17.505388], [1.18703, 5.976793, 15.156475], [6.843214, 8.282229, 12.840503], [3.912207, 4.888755, 15.156302], [2.230226, 4.648986, 12.827987], [8.110665, 11.428146, 15.162122], [6.428339, 11.178031, 12.840684], [3.492051, 7.798444, 15.161759], [1.814521, 7.558761, 12.834696], [6.215722, 6.700261, 15.162282], [4.538192, 6.460579, 12.835219], [1.601905, 3.080992, 15.156294], [-0.080422, 2.830876, 12.834856], [5.800017, 9.610037, 15.168991], [4.118037, 9.370268, 12.840676], [1.178126, 6.009026, 10.490115], [6.842329, 8.375347, 8.191551], [3.922505, 4.872112, 10.49159], [2.220566, 4.648183, 8.278138], [8.093062, 11.42733, 10.488919], [4.9567, 3.465408, 8.173052], [3.493641, 7.768059, 10.511427], [1.880207, 7.610332, 8.169803], [6.226108, 6.730145, 10.510034], [4.607309, 6.407872, 8.195053], [1.567589, 3.0622, 10.49036], [7.16614, 5.410455, 8.165529], [5.7589, 9.613698, 10.512901], [4.021983, 9.328314, 8.194366]]}, "relaxed_by_dft_angstrom": {"symbols": ["Ti", "Ti", "Ti", "Ti", "Ti", "Ti", "Ti", "Ti", "Ti", "Ti", "Ti", "Ti", "Ti", "Ti", "Ti", "Ti", "Ti", "Ti", "Ti", "Ti", "Ti", "Ti", "Ti", "Ti", "Ti", "Ti", "Ti", "Ti", "Ti", "Ti", "Ti", "Ti", "Ti", "Ti", "Ti", "Ti", "Ti", "Ti", "Ti", "Ti", "Ti", "Ti", "Ti", "Ti", "Ti", "Ti", "Ti", "Ti", "Ti", "Ti", "Ti", "Ti", "Ti", "Ti", "Ti", "Ti", "Ti", "Ti", "Ti", "Ti", "Ti", "Ti", "Ti", "Ti", "Ti", "Ti", "Ti", "Ti", "Ti", "Ti", "Ti", "Ti", "Ti", "Ti", "Ti", "Ti", "Ti", "Ti", "Ti", "Ti", "Ti", "Ti", "Ti", "Ti"], "cell": [[7.33775, 2.541871, 0.0], [1.46755, 7.625613, 0.0], [-0.807153, 4.109358, 27.962689]], "positions": [[0.007538, 4.531087, 22.194856], [5.830472, 6.239214, 24.503041], [1.451933, 7.139139, 22.212168], [-0.025719, 6.205534, 24.46635], [2.840224, 9.545436, 22.193443], [1.378052, 8.770845, 24.504069], [2.784829, 4.533236, 22.210653], [2.882158, 11.272352, 24.502992], [4.376082, 6.989799, 22.211891], [2.869798, 6.218972, 24.490351], [5.806058, 9.609981, 22.290383], [4.308313, 8.737464, 24.465899], [7.233891, 12.211301, 22.194242], [5.804477, 11.345759, 24.466899], [-0.050602, 4.526741, 26.825124], [8.080845, 9.732282, 1.171854], [1.408092, 7.073894, 26.839852], [0.749481, 2.105907, 1.159146], [2.868053, 9.599207, 26.83786], [2.221505, 4.652288, 1.194995], [4.342495, 12.149384, 26.834923], [3.684075, 7.195319, 1.170644], [4.346168, 7.063703, 26.826334], [3.687748, 2.109639, 1.162055], [5.808738, 9.606734, 26.801983], [5.16219, 4.659815, 1.159118], [7.280762, 12.153115, 26.837832], [6.622151, 7.185128, 1.157126], [2.199771, 8.019809, 3.493937], [8.022705, 9.727936, 5.802122], [2.225766, 2.913264, 3.530079], [0.796352, 2.047722, 5.802736], [3.72193, 5.521559, 3.531079], [2.224185, 4.649041, 5.706595], [5.160445, 8.040051, 3.506627], [3.654161, 7.269223, 5.785087], [5.148085, 2.986671, 3.493986], [5.245414, 9.725786, 5.786325], [6.652191, 5.488178, 3.492909], [5.190019, 4.713587, 5.803535], [8.055962, 8.053489, 3.530628], [6.578311, 7.119883, 5.78481], [1.196551, 5.907739, 19.784879], [6.871194, 8.244237, 17.512423], [3.976363, 4.930169, 19.78408], [2.26679, 4.645786, 17.474254], [0.855242, 8.858607, 19.767669], [6.449977, 11.221532, 17.511423], [3.433357, 7.825809, 19.783466], [1.798564, 7.526868, 17.47533], [6.159613, 6.646559, 19.766432], [4.530526, 6.489388, 17.475281], [3.060123, 10.783664, 19.766154], [-0.06554, 2.829856, 17.487971], [5.804268, 9.610326, 19.68794], [4.085717, 9.368309, 17.511972], [1.190667, 5.967999, 15.140462], [6.839576, 8.291023, 12.856516], [3.911244, 4.893536, 15.140491], [2.229669, 4.650717, 12.820639], [8.1058, 11.425136, 15.143399], [6.421177, 11.177827, 12.858508], [3.485732, 7.800195, 15.153199], [1.815423, 7.554941, 12.844989], [6.21482, 6.704081, 15.151989], [4.544511, 6.458828, 12.843779], [1.609066, 3.081195, 15.13847], [-0.075557, 2.833887, 12.853579], [5.800575, 9.608305, 15.176339], [4.118999, 9.365486, 12.856487], [1.159049, 6.014785, 10.484555], [6.833692, 8.351283, 8.212099], [3.944527, 4.890713, 10.485006], [2.225975, 4.648697, 8.309038], [8.095783, 11.429166, 10.509007], [4.970121, 3.475358, 8.230824], [3.499718, 7.769634, 10.521697], [1.87063, 7.612464, 8.230546], [6.23168, 6.732154, 10.521648], [4.596886, 6.433213, 8.213512], [1.580266, 3.03749, 10.485555], [7.175001, 5.400415, 8.229309], [5.763454, 9.613237, 10.522724], [4.05388, 9.328853, 8.212898]]}}, {"cell": "Σ7(0001) twist boundary with one Sc", "site": "in place of one Ti, with the grains slid, 10 neighbours at 2.67–3.04 Å and the next at 3.85", "energy_from_the_grain_eV": -0.105, "k_mesh": [5, 5, 1], "energy_eV": -210000.37856102985, "stress_GPa": [[-0.0767, 0.0192, 0.0351], [0.0192, -0.0965, -0.0092], [0.0351, -0.0092, -0.4332]], "total_site_moment_bohr_magnetons": 0.0, "start_made_by": "relaxation in the learned potential PET-MAD", "start_angstrom": {"symbols": ["Ti", "Ti", "Ti", "Ti", "Ti", "Ti", "Ti", "Ti", "Ti", "Ti", "Ti", "Ti", "Ti", "Ti", "Ti", "Ti", "Ti", "Ti", "Ti", "Ti", "Ti", "Ti", "Ti", "Ti", "Ti", "Ti", "Ti", "Ti", "Ti", "Ti", "Ti", "Ti", "Ti", "Ti", "Ti", "Ti", "Ti", "Ti", "Ti", "Ti", "Ti", "Ti", "Ti", "Ti", "Ti", "Ti", "Ti", "Ti", "Ti", "Ti", "Ti", "Ti", "Ti", "Ti", "Ti", "Ti", "Ti", "Ti", "Ti", "Ti", "Ti", "Ti", "Ti", "Ti", "Ti", "Ti", "Ti", "Ti", "Ti", "Ti", "Ti", "Sc", "Ti", "Ti", "Ti", "Ti", "Ti", "Ti", "Ti", "Ti", "Ti", "Ti", "Ti", "Ti"], "cell": [[7.33775, 2.541871, 0.0], [1.46755, 7.625613, 0.0], [-0.807153, 4.109358, 27.962689]], "positions": [[-0.076598, 5.055297, 22.166137], [5.922907, 6.738596, 24.501775], [1.568323, 7.519191, 22.213931], [0.050513, 6.74542, 24.46534], [2.973804, 10.187366, 22.282882], [1.502006, 9.283533, 24.482129], [2.922198, 5.151901, 22.242106], [2.956413, 11.874103, 24.483123], [4.524988, 7.643573, 22.242622], [2.996397, 6.789426, 24.513738], [5.957127, 10.238729, 22.190432], [4.447188, 9.325088, 24.468448], [7.378225, 12.594683, 22.194604], [5.901458, 11.882552, 24.489581], [0.04898, 5.075372, 26.819718], [8.184989, 10.296558, 1.165772], [1.507193, 7.612356, 26.829709], [0.867629, 2.6487, 1.159235], [2.975232, 10.148913, 26.820539], [2.331263, 5.201552, 1.176533], [4.450255, 12.691331, 26.835089], [3.779739, 7.726444, 1.15791], [4.452792, 7.619444, 26.822144], [3.785952, 2.662112, 1.155737], [5.923481, 10.157829, 26.809673], [5.265417, 5.204326, 1.153043], [7.386493, 12.701546, 26.83189], [6.735802, 7.738705, 1.149819], [2.328758, 8.585576, 3.512144], [8.174838, 10.357902, 5.824922], [2.299511, 3.515409, 3.513282], [0.918655, 2.667069, 5.831753], [3.855364, 6.029672, 3.509201], [2.35121, 5.287746, 5.809171], [5.224325, 8.587825, 3.475026], [3.783259, 7.655154, 5.779921], [5.238441, 3.473748, 3.49361], [5.164433, 10.233597, 5.772147], [6.748154, 5.998297, 3.487837], [5.343542, 5.10005, 5.817002], [8.21783, 8.64136, 3.503142], [6.729698, 7.744777, 5.553308], [1.192271, 5.495426, 19.78947], [6.799266, 7.724829, 17.500425], [3.875817, 4.306822, 19.822247], [2.160993, 4.116008, 17.510087], [0.586516, 8.403281, 19.747693], [6.299153, 10.638142, 17.506795], [3.336435, 7.162203, 19.821944], [1.701629, 7.032667, 17.491024], [6.131266, 6.247568, 19.770739], [4.440748, 5.913647, 17.512986], [2.971911, 10.140061, 19.671386], [-0.191632, 2.302831, 17.500375], [5.695806, 8.967605, 19.785588], [4.00279, 8.773148, 17.529995], [1.084161, 5.426231, 15.157909], [6.736066, 7.746585, 12.831796], [3.815283, 4.353581, 15.16572], [2.131039, 4.091619, 12.860335], [7.998317, 10.884503, 15.165295], [6.32381, 10.649266, 12.880535], [3.38035, 7.248531, 15.176822], [1.718443, 7.000096, 12.872723], [6.113713, 6.177225, 15.164302], [4.429433, 5.920693, 12.871167], [1.512515, 2.528465, 15.173491], [-0.179474, 2.289213, 12.88702], [5.700045, 9.059978, 15.182206], [4.014958, 8.830356, 12.883574], [1.121909, 5.428434, 10.534892], [6.724078, 7.711147, 8.227952], [3.820764, 4.36669, 10.517894], [2.187886, 3.957981, 8.210409], [8.00943, 10.820983, 10.552733], [4.955012, 3.148899, 8.233636], [3.436184, 7.299318, 10.541104], [1.810616, 6.982173, 8.27136], [6.063217, 6.113856, 10.552192], [4.261832, 5.959318, 8.189819], [1.443235, 2.524557, 10.529886], [7.078024, 4.733388, 8.277291], [5.667237, 9.135829, 10.548391], [4.003526, 8.938307, 8.227557]]}, "relaxed_by_dft_angstrom": {"symbols": ["Ti", "Ti", "Ti", "Ti", "Ti", "Ti", "Ti", "Ti", "Ti", "Ti", "Ti", "Ti", "Ti", "Ti", "Ti", "Ti", "Ti", "Ti", "Ti", "Ti", "Ti", "Ti", "Ti", "Ti", "Ti", "Ti", "Ti", "Ti", "Ti", "Ti", "Ti", "Ti", "Ti", "Ti", "Ti", "Ti", "Ti", "Ti", "Ti", "Ti", "Ti", "Ti", "Ti", "Ti", "Ti", "Ti", "Ti", "Ti", "Ti", "Ti", "Ti", "Ti", "Ti", "Ti", "Ti", "Ti", "Ti", "Ti", "Ti", "Ti", "Ti", "Ti", "Ti", "Ti", "Ti", "Ti", "Ti", "Ti", "Ti", "Ti", "Ti", "Sc", "Ti", "Ti", "Ti", "Ti", "Ti", "Ti", "Ti", "Ti", "Ti", "Ti", "Ti", "Ti"], "cell": [[7.33775, 2.541871, 0.0], [1.46755, 7.625613, 0.0], [-0.807153, 4.109358, 27.962689]], "positions": [[-0.045248, 5.075679, 22.215714], [5.921386, 6.731256, 24.502641], [1.545559, 7.531085, 22.215682], [0.041136, 6.761358, 24.487887], [2.977038, 10.153045, 22.295018], [1.478186, 9.279982, 24.468788], [2.933303, 5.127396, 22.200958], [2.974074, 11.887467, 24.470684], [4.513857, 7.61607, 22.198281], [3.001702, 6.782306, 24.502506], [5.961877, 10.223205, 22.215292], [4.482168, 9.288956, 24.468689], [7.349678, 12.629212, 22.194996], [5.885185, 11.854628, 24.501605], [0.044585, 5.067489, 26.832153], [8.189424, 10.287596, 1.163326], [1.516574, 7.607457, 26.822673], [0.866597, 2.652012, 1.155246], [2.980378, 10.150698, 26.79786], [2.335314, 5.203896, 1.149882], [4.450078, 12.694701, 26.837045], [3.788507, 7.723526, 1.150339], [4.456571, 7.609826, 26.823464], [3.783357, 2.65466, 1.163389], [5.918979, 10.158832, 26.835867], [5.256442, 5.188626, 1.150199], [7.375026, 12.686693, 26.83429], [6.729399, 7.73771, 1.176596], [2.332985, 8.581365, 3.504325], [8.160778, 10.347391, 5.773856], [2.315766, 3.537199, 3.494939], [0.943743, 2.638306, 5.782137], [3.835391, 6.030376, 3.493659], [2.357065, 5.263243, 5.807261], [5.212228, 8.610565, 3.508551], [3.745931, 7.666222, 5.78381], [5.235646, 3.478175, 3.494231], [5.188732, 10.267264, 5.808151], [6.730461, 5.976694, 3.507097], [5.30592, 5.131615, 5.809038], [8.248501, 8.611692, 3.507193], [6.731395, 7.729176, 5.607898], [1.145717, 5.482735, 19.795421], [6.776481, 7.739001, 17.484568], [3.896618, 4.325579, 19.785343], [2.152769, 4.148307, 17.525258], [0.604316, 8.381013, 19.792605], [6.303866, 10.618103, 17.492819], [3.333654, 7.194139, 19.77437], [1.699674, 7.03905, 17.489432], [6.105003, 6.249472, 19.773524], [4.447619, 5.918196, 17.505564], [2.977481, 10.158601, 19.6981], [-0.208349, 2.294147, 17.523007], [5.70291, 8.998284, 19.794578], [4.042294, 8.794124, 17.524623], [1.076643, 5.437837, 15.150496], [6.740537, 7.738454, 12.782975], [3.811981, 4.34631, 15.165642], [2.129339, 4.090919, 12.882841], [7.997153, 10.891198, 15.178437], [6.33483, 10.65089, 12.872934], [3.385382, 7.251095, 15.177876], [1.72671, 7.008369, 12.871787], [6.121549, 6.17979, 15.148648], [4.425763, 5.926598, 12.880395], [1.508604, 2.52934, 15.19982], [-0.181542, 2.281006, 12.884098], [5.709652, 9.052541, 15.151302], [4.008879, 8.845444, 12.884646], [1.185423, 5.447916, 10.534791], [6.741898, 7.736064, 8.280476], [3.805639, 4.34737, 10.540095], [2.188517, 3.977327, 8.232877], [8.017116, 10.818543, 10.548234], [4.934825, 3.133444, 8.232179], [3.43587, 7.300602, 10.54898], [1.819782, 7.004973, 8.219069], [6.07071, 6.066505, 10.535588], [4.294467, 5.933987, 8.240128], [1.43706, 2.549071, 10.55041], [7.097853, 4.742052, 8.228027], [5.631915, 9.152969, 10.535834], [3.970477, 8.928271, 8.223877]]}}, {"cell": "Σ7(0001) twist boundary with one Sc", "site": "in place of one Ti, 0.0 Å from site 7, with like sites only 2.86 Å apart, 12 neighbours at 2.94–2.98 Å and the next at 4.04", "energy_from_the_grain_eV": -0.04, "k_mesh": [5, 5, 1], "energy_eV": -210000.31399442145, "stress_GPa": [[-0.0908, -0.0014, 0.0506], [-0.0014, -0.1026, 0.0112], [0.0506, 0.0112, -0.4294]], "total_site_moment_bohr_magnetons": 0.0, "start_made_by": "relaxation in the learned potential PET-MAD", "start_angstrom": {"symbols": ["Ti", "Ti", "Ti", "Ti", "Ti", "Ti", "Ti", "Ti", "Ti", "Ti", "Ti", "Ti", "Ti", "Ti", "Ti", "Ti", "Ti", "Ti", "Ti", "Sc", "Ti", "Ti", "Ti", "Ti", "Ti", "Ti", "Ti", "Ti", "Ti", "Ti", "Ti", "Ti", "Ti", "Ti", "Ti", "Ti", "Ti", "Ti", "Ti", "Ti", "Ti", "Ti", "Ti", "Ti", "Ti", "Ti", "Ti", "Ti", "Ti", "Ti", "Ti", "Ti", "Ti", "Ti", "Ti", "Ti", "Ti", "Ti", "Ti", "Ti", "Ti", "Ti", "Ti", "Ti", "Ti", "Ti", "Ti", "Ti", "Ti", "Ti", "Ti", "Ti", "Ti", "Ti", "Ti", "Ti", "Ti", "Ti", "Ti", "Ti", "Ti", "Ti", "Ti", "Ti"], "cell": [[7.33775, 2.541871, 0.0], [1.46755, 7.625613, 0.0], [-0.807153, 4.109358, 27.962689]], "positions": [[0.003289, 4.534317, 22.184433], [5.819442, 6.243991, 24.488175], [1.448129, 7.142055, 22.211793], [-0.028465, 6.203422, 24.452573], [2.832032, 9.54302, 22.183859], [1.376508, 8.776073, 24.524345], [2.783294, 4.533116, 22.201843], [2.873185, 11.282203, 24.488636], [4.376756, 6.985196, 22.195704], [2.873683, 6.224045, 24.477802], [5.801644, 9.609928, 22.277008], [4.306975, 8.745336, 24.451143], [7.23373, 12.208308, 22.189317], [5.798184, 11.341044, 24.455282], [-0.066968, 4.500408, 26.818902], [8.051155, 9.772035, 1.176206], [1.407663, 7.029964, 26.807649], [0.730858, 2.072176, 1.163764], [2.903876, 9.630717, 26.804344], [2.218689, 4.657479, 1.217694], [4.339312, 12.15245, 26.820384], [3.689279, 7.250472, 1.176897], [4.323858, 7.093058, 26.818344], [3.724205, 2.082576, 1.168055], [5.837341, 9.612706, 26.797353], [5.199598, 4.669852, 1.163765], [7.233542, 12.177008, 26.80777], [6.571714, 7.171472, 1.163966], [2.181674, 7.99179, 3.51269], [8.014234, 9.737088, 5.831514], [2.224088, 2.856851, 3.571905], [0.797776, 2.043519, 5.826816], [3.770919, 5.557882, 3.574458], [2.22, 4.653406, 5.694434], [5.155866, 8.043682, 3.535739], [3.650042, 7.277468, 5.812878], [5.126121, 3.020166, 3.511873], [5.25, 9.730277, 5.807907], [6.684348, 5.495024, 3.51175], [5.194262, 4.721545, 5.829871], [7.996053, 8.088317, 3.575313], [6.568246, 7.116171, 5.813992], [1.209534, 5.908234, 19.785041], [6.879099, 8.242032, 17.514085], [3.986407, 4.928365, 19.783217], [2.273646, 4.64505, 17.476187], [0.866977, 8.859671, 19.773113], [6.456513, 11.221057, 17.512443], [3.441639, 7.828188, 19.776737], [1.804555, 7.526759, 17.478164], [6.171256, 6.643573, 19.761626], [4.536554, 6.488966, 17.476926], [3.075359, 10.779479, 19.76065], [-0.059275, 2.827332, 17.489977], [5.817498, 9.606526, 19.683199], [4.093448, 9.367248, 17.511846], [1.198304, 5.967814, 15.145873], [6.846006, 8.289427, 12.86738], [3.918371, 4.894037, 15.145897], [2.236438, 4.648206, 12.829297], [8.114053, 11.425693, 15.149508], [6.427685, 11.177096, 12.868016], [3.493304, 7.800348, 15.157746], [1.820752, 7.552453, 12.856258], [6.221956, 6.703888, 15.157054], [4.55025, 6.45659, 12.853814], [1.61681, 3.082065, 15.143277], [-0.067541, 2.83122, 12.863389], [5.808939, 9.60869, 15.180882], [4.125152, 9.364597, 12.866513], [1.168949, 6.00992, 10.49777], [6.84239, 8.346403, 8.237838], [3.948896, 4.88824, 10.495114], [2.23398, 4.644865, 8.311178], [8.10186, 11.42652, 10.524235], [4.979318, 3.467997, 8.245577], [3.506925, 7.769838, 10.538362], [1.87841, 7.605738, 8.255204], [6.238455, 6.729751, 10.537854], [4.60418, 6.43245, 8.232126], [1.587402, 3.038249, 10.495503], [7.179305, 5.397049, 8.248478], [5.770573, 9.611477, 10.537367], [4.062413, 9.323891, 8.232082]]}, "relaxed_by_dft_angstrom": {"symbols": ["Ti", "Ti", "Ti", "Ti", "Ti", "Ti", "Ti", "Ti", "Ti", "Ti", "Ti", "Ti", "Ti", "Ti", "Ti", "Ti", "Ti", "Ti", "Ti", "Sc", "Ti", "Ti", "Ti", "Ti", "Ti", "Ti", "Ti", "Ti", "Ti", "Ti", "Ti", "Ti", "Ti", "Ti", "Ti", "Ti", "Ti", "Ti", "Ti", "Ti", "Ti", "Ti", "Ti", "Ti", "Ti", "Ti", "Ti", "Ti", "Ti", "Ti", "Ti", "Ti", "Ti", "Ti", "Ti", "Ti", "Ti", "Ti", "Ti", "Ti", "Ti", "Ti", "Ti", "Ti", "Ti", "Ti", "Ti", "Ti", "Ti", "Ti", "Ti", "Ti", "Ti", "Ti", "Ti", "Ti", "Ti", "Ti", "Ti", "Ti", "Ti", "Ti", "Ti", "Ti"], "cell": [[7.33775, 2.541871, 0.0], [1.46755, 7.625613, 0.0], [-0.807153, 4.109358, 27.962689]], "positions": [[0.00578, 4.533293, 22.17533], [5.823042, 6.241839, 24.483056], [1.451574, 7.143078, 22.21511], [-0.02617, 6.201168, 24.451983], [2.834888, 9.543051, 22.192332], [1.378378, 8.769969, 24.533954], [2.78414, 4.532316, 22.202284], [2.873783, 11.278108, 24.485117], [4.373256, 6.984065, 22.194889], [2.878414, 6.222259, 24.470652], [5.803148, 9.603843, 22.273581], [4.312723, 8.741085, 24.451564], [7.238841, 12.201503, 22.195051], [5.801646, 11.335119, 24.450785], [-0.064007, 4.504915, 26.809068], [8.047616, 9.764173, 1.175758], [1.410832, 7.022915, 26.816142], [0.738256, 2.066314, 1.162693], [2.910262, 9.630688, 26.814166], [2.216471, 4.654029, 1.228131], [4.338566, 12.149484, 26.811187], [3.693935, 7.239439, 1.173793], [4.33145, 7.08619, 26.810683], [3.71487, 2.0789, 1.164147], [5.832118, 9.610873, 26.788199], [5.197485, 4.673376, 1.162298], [7.231171, 12.179202, 26.813472], [6.574773, 7.179497, 1.1593], [2.178675, 7.99141, 3.519865], [8.011277, 9.742786, 5.83788], [2.220383, 2.83982, 3.570589], [0.791371, 2.039231, 5.835237], [3.787304, 5.562011, 3.569891], [2.221025, 4.65432, 5.678727], [5.157116, 8.04318, 3.544184], [3.649283, 7.290612, 5.81849], [5.127225, 3.021354, 3.517667], [5.259444, 9.724992, 5.81613], [6.686726, 5.492377, 3.516278], [5.19974, 4.721892, 5.83447], [7.987363, 8.101207, 3.570818], [6.561626, 7.112363, 5.816839], [1.20434, 5.911207, 19.786185], [6.879027, 8.244085, 17.509648], [3.980868, 4.930753, 19.783802], [2.27426, 4.646068, 17.476039], [0.862629, 8.864573, 19.77197], [6.458906, 11.224249, 17.511644], [3.440751, 7.832887, 19.780201], [1.802956, 7.528647, 17.480923], [6.166001, 6.648111, 19.756585], [4.535332, 6.49136, 17.475878], [3.065503, 10.786726, 19.76652], [-0.057907, 2.828214, 17.493233], [5.813549, 9.611534, 19.682154], [4.093745, 9.370339, 17.510919], [1.198648, 5.967732, 15.147131], [6.847314, 8.290239, 12.865873], [3.917691, 4.892363, 15.146054], [2.236316, 4.649634, 12.828605], [8.112867, 11.423554, 15.149801], [6.426829, 11.179573, 12.86735], [3.491054, 7.799923, 15.159246], [1.821183, 7.55191, 12.854831], [6.220169, 6.702541, 15.156999], [4.550815, 6.457089, 12.852982], [1.615682, 3.082016, 15.144469], [-0.066209, 2.83319, 12.863124], [5.808281, 9.608468, 15.181607], [4.125288, 9.36594, 12.865994], [1.170191, 6.006995, 10.494149], [6.841175, 8.348916, 8.233797], [3.944475, 4.888393, 10.493443], [2.232624, 4.646441, 8.302969], [8.101436, 11.427674, 10.52191], [4.980741, 3.468122, 8.247364], [3.507042, 7.770413, 10.539851], [1.878442, 7.615677, 8.251823], [6.236641, 6.730172, 10.538614], [4.601597, 6.43281, 8.233488], [1.589957, 3.04156, 10.493963], [7.174455, 5.397978, 8.250205], [5.771711, 9.61096, 10.539335], [4.060711, 9.327323, 8.232483]]}}, {"cell": "Σ7(0001) twist boundary with one Sc", "site": "in place of one Ti, 0.4 Å from site 2, with like sites only 2.93 Å apart, 10 neighbours at 2.70–3.04 Å and the next at 3.57", "energy_from_the_grain_eV": 0.032, "k_mesh": [5, 5, 1], "energy_eV": -210000.23596977154, "stress_GPa": [[-0.0593, 0.0335, -0.0439], [0.0335, -0.0797, -0.6013], [-0.0439, -0.6013, -0.6756]], "total_site_moment_bohr_magnetons": 0.0, "start_made_by": "relaxation in the learned potential PET-MAD", "start_angstrom": {"symbols": ["Ti", "Ti", "Ti", "Ti", "Ti", "Ti", "Ti", "Ti", "Ti", "Ti", "Ti", "Ti", "Ti", "Ti", "Ti", "Ti", "Ti", "Ti", "Ti", "Ti", "Ti", "Ti", "Ti", "Ti", "Ti", "Ti", "Ti", "Ti", "Ti", "Ti", "Ti", "Ti", "Ti", "Ti", "Ti", "Ti", "Ti", "Ti", "Ti", "Ti", "Ti", "Ti", "Ti", "Ti", "Ti", "Ti", "Ti", "Ti", "Ti", "Ti", "Ti", "Ti", "Ti", "Ti", "Ti", "Ti", "Ti", "Ti", "Ti", "Ti", "Ti", "Ti", "Ti", "Ti", "Ti", "Ti", "Ti", "Ti", "Ti", "Ti", "Ti", "Ti", "Ti", "Ti", "Ti", "Sc", "Ti", "Ti", "Ti", "Ti", "Ti", "Ti", "Ti", "Ti"], "cell": [[7.33775, 2.541871, 0.0], [1.46755, 7.625613, 0.0], [-0.807153, 4.109358, 27.962689]], "positions": [[-0.005857, 4.356198, 22.185991], [5.786238, 6.053692, 24.486234], [1.449855, 7.004321, 22.237381], [-0.044217, 6.002825, 24.456684], [2.830471, 9.44872, 22.185815], [1.348257, 8.584599, 24.501452], [2.822153, 4.368987, 22.27283], [2.84343, 11.08559, 24.520694], [4.353802, 6.865788, 22.159932], [2.847869, 6.035166, 24.491157], [5.79414, 9.424088, 22.292004], [4.274357, 8.548092, 24.470149], [7.174224, 12.053021, 22.230687], [5.779389, 11.126527, 24.486943], [-0.099282, 4.275759, 26.818057], [8.036288, 9.419989, 1.155136], [1.362066, 6.821386, 26.827383], [0.687546, 1.800491, 1.151246], [2.827773, 9.346234, 26.832518], [2.152667, 4.332961, 1.184185], [4.296638, 11.900793, 26.840289], [3.625148, 6.882995, 1.166141], [4.301548, 6.81518, 26.822332], [3.620098, 1.795885, 1.153648], [5.764356, 9.353635, 26.804015], [5.102522, 4.353933, 1.143271], [7.238191, 11.908798, 26.832062], [6.564926, 6.891015, 1.157238], [2.14489, 7.702566, 3.476169], [8.068491, 9.359984, 5.765346], [2.164612, 2.55139, 3.512595], [0.65865, 1.737906, 5.826936], [3.582096, 5.139032, 3.508459], [2.092852, 4.142152, 5.794191], [5.07307, 7.631275, 3.50747], [3.519223, 6.757167, 5.787127], [5.093522, 2.573006, 3.467173], [5.184768, 9.24667, 5.748348], [6.582769, 5.160205, 3.484805], [5.069072, 4.253064, 5.584958], [7.998068, 7.687145, 3.528383], [6.503353, 6.829418, 5.845651], [1.202037, 6.037629, 19.752664], [6.890203, 8.453274, 17.521397], [3.954019, 5.073646, 19.821315], [2.288418, 4.828108, 17.501219], [0.906026, 9.004606, 19.800354], [6.486205, 11.429286, 17.529421], [3.488815, 7.963974, 19.763723], [1.82722, 7.726351, 17.498262], [6.169735, 6.821195, 19.718896], [4.550162, 6.670297, 17.471665], [3.073965, 10.878495, 19.811532], [-0.031833, 3.021642, 17.507283], [5.828395, 9.798625, 19.705472], [4.131252, 9.563587, 17.516952], [1.243824, 6.220849, 15.165147], [6.900374, 8.60362, 12.882521], [3.959662, 5.142875, 15.15978], [2.288261, 4.974812, 12.858506], [8.143972, 11.679778, 15.164392], [6.476257, 11.496611, 12.841621], [3.534756, 8.060254, 15.165367], [1.878175, 7.851675, 12.876043], [6.265727, 6.96038, 15.170063], [4.612943, 6.784589, 12.876346], [1.655067, 3.333085, 15.164277], [0.001415, 3.138311, 12.888911], [5.852866, 9.873925, 15.185965], [4.177309, 9.679919, 12.875649], [1.180722, 6.384173, 10.512897], [6.880563, 8.575184, 8.194987], [3.993172, 5.337413, 10.534466], [2.306902, 5.186511, 8.27906], [8.22661, 11.785529, 10.572252], [5.049052, 3.947824, 8.252053], [3.558568, 8.17844, 10.530898], [1.952489, 7.868213, 8.208628], [6.316049, 7.035019, 10.566177], [4.70935, 7.00658, 8.260814], [1.742894, 3.465705, 10.520656], [7.443751, 5.756326, 8.312211], [5.822398, 9.916691, 10.541059], [4.055072, 9.801957, 8.170955]]}, "relaxed_by_dft_angstrom": {"symbols": ["Ti", "Ti", "Ti", "Ti", "Ti", "Ti", "Ti", "Ti", "Ti", "Ti", "Ti", "Ti", "Ti", "Ti", "Ti", "Ti", "Ti", "Ti", "Ti", "Ti", "Ti", "Ti", "Ti", "Ti", "Ti", "Ti", "Ti", "Ti", "Ti", "Ti", "Ti", "Ti", "Ti", "Ti", "Ti", "Ti", "Ti", "Ti", "Ti", "Ti", "Ti", "Ti", "Ti", "Ti", "Ti", "Ti", "Ti", "Ti", "Ti", "Ti", "Ti", "Ti", "Ti", "Ti", "Ti", "Ti", "Ti", "Ti", "Ti", "Ti", "Ti", "Ti", "Ti", "Ti", "Ti", "Ti", "Ti", "Ti", "Ti", "Ti", "Ti", "Ti", "Ti", "Ti", "Ti", "Sc", "Ti", "Ti", "Ti", "Ti", "Ti", "Ti", "Ti", "Ti"], "cell": [[7.33775, 2.541871, 0.0], [1.46755, 7.625613, 0.0], [-0.807153, 4.109358, 27.962689]], "positions": [[-0.050737, 4.279757, 22.21642], [5.757329, 5.994798, 24.481457], [1.408106, 6.902168, 22.275798], [-0.07973, 5.957663, 24.460484], [2.800782, 9.38247, 22.16801], [1.348398, 8.544927, 24.494024], [2.820425, 4.305954, 22.270566], [2.828841, 11.042654, 24.519331], [4.330726, 6.814445, 22.160674], [2.852305, 5.99396, 24.492783], [5.756084, 9.358976, 22.282397], [4.270614, 8.509066, 24.471415], [7.147085, 11.955228, 22.23154], [5.771071, 11.060876, 24.497876], [-0.104975, 4.250025, 26.821929], [8.045645, 9.429269, 1.154774], [1.358897, 6.80113, 26.823186], [0.69768, 1.814334, 1.148806], [2.834059, 9.331329, 26.831436], [2.162579, 4.339395, 1.157883], [4.293553, 11.883533, 26.833367], [3.629387, 6.899834, 1.164278], [4.297806, 6.803237, 26.830957], [3.632044, 1.795819, 1.154398], [5.755909, 9.329098, 26.82317], [5.105963, 4.358204, 1.157327], [7.232187, 11.88983, 26.831946], [6.564807, 6.89241, 1.157322], [2.166554, 7.734449, 3.477134], [8.054642, 9.365217, 5.724033], [2.18986, 2.592809, 3.496112], [0.712561, 1.756137, 5.8233], [3.57388, 5.196903, 3.506519], [2.114335, 4.215363, 5.727843], [5.095824, 7.667378, 3.52085], [3.554926, 6.828952, 5.80432], [5.08789, 2.590542, 3.482714], [5.174136, 9.325434, 5.77374], [6.618243, 5.182894, 3.498123], [5.095969, 4.322715, 5.603095], [8.011471, 7.682768, 3.499267], [6.531266, 6.86044, 5.842159], [1.244152, 6.155984, 19.742228], [6.899702, 8.506176, 17.530619], [3.990484, 5.125566, 19.834444], [2.308144, 4.877878, 17.514359], [0.916367, 9.090324, 19.773592], [6.499474, 11.457078, 17.513404], [3.532036, 8.040242, 19.739641], [1.854152, 7.787637, 17.494137], [6.215666, 6.905373, 19.732132], [4.576042, 6.700853, 17.471182], [3.096109, 10.940505, 19.819039], [-0.006066, 3.065389, 17.50609], [5.845095, 9.879933, 19.709526], [4.163224, 9.620646, 17.506106], [1.248013, 6.237136, 15.176464], [6.900684, 8.581342, 12.87999], [3.968475, 5.149614, 15.157301], [2.280494, 4.971434, 12.872486], [8.141794, 11.70004, 15.152803], [6.474372, 11.491605, 12.803246], [3.540276, 8.073836, 15.160378], [1.866507, 7.844958, 12.87416], [6.269314, 6.98104, 15.17479], [4.603671, 6.774546, 12.881195], [1.659658, 3.348869, 15.179509], [0.000155, 3.12884, 12.888666], [5.864681, 9.897362, 15.165033], [4.174293, 9.67467, 12.883126], [1.189532, 6.335564, 10.524237], [6.872758, 8.56697, 8.183489], [3.920012, 5.303343, 10.52262], [2.252978, 5.101166, 8.255229], [8.240995, 11.770122, 10.545089], [5.01446, 3.900222, 8.264049], [3.538486, 8.148518, 10.545477], [1.939091, 7.849062, 8.206314], [6.293963, 7.000502, 10.578835], [4.666375, 6.919212, 8.294987], [1.712474, 3.450975, 10.545005], [7.397179, 5.744013, 8.279953], [5.813099, 9.858171, 10.544415], [4.036083, 9.745505, 8.236834]]}}], "run_times": ["r²SCAN lattice constants in the DFT code (2 atoms): 86 s on 16 vCPUs (Intel Xeon).", "r²SCAN equation of state in the DFT code (2 atoms): 23 s on 16 vCPUs (Intel Xeon).", "vibrations with the learned potential PET-MAD (96 atoms): 45 s on 16 vCPUs (AMD EPYC).", "search for sites, and vibrations, with the learned potential PET-MAD, 4 runs (84 to 112 atoms): 108 to 324 s each on 16 vCPUs (AMD EPYC, Intel Xeon).", "r²SCAN relaxation, 14 runs (84 to 112 atoms): 31 to 1,132 s each on 16 vCPUs (AMD EPYC, Intel Xeon).", "search for the boundary's structure with the learned potential PET-MAD, 3 runs (84 to 112 atoms): 113 to 236 s each on 16 vCPUs (AMD EPYC, Intel Xeon)."]}